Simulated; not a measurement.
{"material": "Ta in Pt at 500 K", "family": "solutes at the grain boundaries of a chip's metals", "design": {"metal": "Pt", "solute": "Ta", "kelvin": 500}, "subject": "A solute's segregation to high-angle grain boundaries of a metal", "method": "The DFT code: r²SCAN with PAW at 420 eV and Gaussian smearing of 0.2 eV, extrapolated to none, with spin where the host is Ni, and a starting spin on solutes that may keep one. One solute lies in a cube of 108 atoms, or at one of three high-angle boundaries in a periodic bicrystal of 88 to 100. The learned potential PET-OMat (or PET-MAD, for O and F in Ni) picks up to four sites at each, and DFT relaxes them. The boundaries' widths, the harmonic vibrations and the thermal expansion come from such a potential. White and Coghlan's isotherm combines the sites. Each energy is corrected, from DFT's stress, for the strain that the cell would release if the grain could swell or the boundary widen. The boundary's stiffness is the potential's.", "check_against_measurements": {"summary": "Fourteen pairs, eleven in Cu or Ni and one each in Al, Pt and Nb, were compared with tracer diffusion, Auger spectra, microanalysis and boundary energies (among them Divinski and co-workers' on Ag, Bi, Ge and Ni in Cu), whose methods can differ by 0.3 eV, and by 0.9 for Fe in Cu. The change between two solutes, which was tested only in Cu and Ni, was 0.28 eV off, against 0.46 for predicting no change (in Cu alone, 0.27 against 0.34), with 17 of 18 large changes in the right direction, and our values were on average 0.2 eV too strong, and up to 0.5, or 0.7 for Co in Nb, a metal that isn't offered because one of our boundaries in it is unsound. The measured values were about 0.6 of ours, so the error grows with the strength, and none stronger than −1.1 eV was checked outside Fe. In Fe, which isn't offered, ten pairs did worse than predicting no change (0.55 against 0.35). Six more pairs, whose measurements are probably only bounds, came out 0.2 to 0.7 eV stronger than those, and nothing checks a solute in Ag, the deepest site or the added volume. The clean boundaries' energies, which the reports print, failed a check against hot metals (0.92 J/m² in Cu, against 0.63).", "properties": {"free energy of segregation to the boundaries": {"bar": "missed, with an error in a change of 0.28 eV on the fourteen pairs that we picked after seeing the measurements and before calculating, which is just at the bar and beats the 0.46 of predicting no change, and of 0.47 eV, with 12 of 18 large changes in the right direction, under the rules as first written, where predicting no change gives 0.39", "least_change_taken_as_resolved": "0.55 eV"}}, "failed": {"a clean boundary's energy": "an error in a change of 0.60 in the logarithm, against a bar of 0.30 and 0.50 for predicting no change"}}, "limits": "Three ordered boundaries stand for a polycrystal's. The sites fill independently, so solutes neither attract nor repel one another, beyond their own images 7 to 10 Å away. Whether the solute would dissolve or precipitate isn't tested. A site is set aside if the boundary rebuilds around it and stays so without the solute. In the small cell one grain can slide about 1 Å towards a solute. Such sites are kept, and their number is rough. A solute with no preference comes out near −0.05 eV, since the sites that are counted can make several monolayers. A solute with spin starts from one state in each cell, and no lower one is sought. In test cells of non-magnetic metals, of which only Cu's had a grain boundary, other starts lowered none by more than 0.13 eV, except Co in Au (0.7 eV).", "values": [{"property": "volume that one dissolved atom adds", "value": 1.485, "unit": "Å³"}, {"property": "free energy of segregation to the boundaries", "value": -0.076, "unit": "eV"}, {"property": "segregation energy at the deepest site that was calculated", "value": -0.214, "unit": "eV"}], "free_energy_of_segregation_eV_by_kelvin": {"400": -0.101, "500": -0.076, "600": -0.053, "700": -0.03, "800": -0.009, "900": 0.012}, "report": "Pt is fcc here, with a = 3.940 Å and a bulk modulus of 272 GPa.\nIn the grain, Ta (in place of one Pt, 12 neighbours at 2.75 Å and the next at 3.96) changes the volume by +1.49 Å³, or +10% of one Pt atom's. The learned potential PET-OMat relaxed that cell, and r²SCAN relaxed it further.\nThe energy to move one Ta from the grain to each site, without vibrations, so that a negative one attracts it. The learned potential PET-OMat picked and first relaxed these sites, and r²SCAN in the DFT code relaxed them further wherever its forces asked for that. A site's number names a place in that clean boundary, and is the same for every solute in this metal. Its count can take in other sites that are nearly alike.\n  Σ5(210) tilt, clean 0.95 J/m² at 0 K:\n    -0.07 eV, counted as 5.8 sites/nm² (in place of one Pt, 0.1 Å from site 8, 12 neighbours at 2.66–2.81 Å and the next at 3.94)\n    -0.06 eV, counted as 5.8 sites/nm² (in place of one Pt, 0.1 Å from site 6, 12 neighbours at 2.67–2.82 Å and the next at 3.86)\n    +0.04 eV, counted as 5.8 sites/nm² (in place of one Pt, 0.2 Å from site 9, with like sites only 2.76 Å apart, 12 neighbours at 2.65–2.79 Å and the next at 3.94)\n  Σ9(221) tilt, clean 0.64 J/m² at 0 K:\n    -0.19 eV, counted as 4.3 sites/nm² (in place of one Pt, 0.1 Å from site 8, with like sites only 2.78 Å apart, 12 neighbours at 2.68–2.81 Å and the next at 3.90)\n    -0.06 eV, counted as 4.3 sites/nm² (in place of one Pt, 0.0 Å from site 5, with like sites only 2.76 Å apart, 12 neighbours at 2.73–2.85 Å and the next at 3.84)\n    +0.03 eV, counted as 4.3 sites/nm² (in place of one Pt, 0.0 Å from site 2, with like sites only 2.79 Å apart, 11 neighbours at 2.71–2.76 Å and the next at 3.55)\n  Σ5(100) twist, clean 0.62 J/m² at 0 K:\n    -0.21 eV, counted as 23.2 sites/nm² (in place of one Pt, 0.0 Å from site 4, 12 neighbours at 2.73–2.74 Å and the next at 3.97)\n    +0.34 eV, counted as 20.6 sites/nm² (in place of one Pt, 0.1 Å from site 1, with like sites only 2.56 Å apart, 10 neighbours at 2.52–2.84 Å and the next at 3.53)\nTo the three boundaries together, at 500 K and a quarter of a monolayer, the free energy of segregation is -0.08 eV. It would be -0.18 without the vibrations and thermal expansion, which are the learned potential's, on the structures that it relaxed.", "cells": [{"cell": "clean grain", "k_mesh": [6, 6, 6], "energy_eV": -1353972.806777636, "stress_GPa": [[-0.2623, 0.0, -0.0], [0.0, -0.2623, 0.0], [-0.0, 0.0, -0.2623]], "total_site_moment_bohr_magnetons": 0.0, "start_made_by": "the ideal lattice", "start_angstrom": {"symbols": ["Pt", "Pt", "Pt", "Pt", "Pt", "Pt", "Pt", "Pt", "Pt", "Pt", "Pt", "Pt", "Pt", "Pt", "Pt", "Pt", "Pt", "Pt", "Pt", "Pt", "Pt", "Pt", "Pt", "Pt", "Pt", "Pt", "Pt", "Pt", "Pt", "Pt", "Pt", "Pt", "Pt", "Pt", "Pt", "Pt", "Pt", "Pt", "Pt", "Pt", "Pt", "Pt", "Pt", "Pt", "Pt", "Pt", "Pt", "Pt", "Pt", "Pt", "Pt", "Pt", "Pt", "Pt", "Pt", "Pt", "Pt", "Pt", "Pt", "Pt", "Pt", "Pt", "Pt", "Pt", "Pt", "Pt", "Pt", "Pt", "Pt", "Pt", "Pt", "Pt", "Pt", "Pt", "Pt", "Pt", "Pt", "Pt", "Pt", "Pt", "Pt", "Pt", "Pt", "Pt", "Pt", "Pt", "Pt", "Pt", "Pt", "Pt", "Pt", "Pt", "Pt", "Pt", "Pt", "Pt", "Pt", "Pt", "Pt", "Pt", "Pt", "Pt", "Pt", "Pt", "Pt", "Pt", "Pt", "Pt"], "cell": [[11.8194, 0.0, 0.0], [0.0, 11.8194, 0.0], [0.0, 0.0, 11.8194]], "positions": [[0.0, 0.0, 0.0], [0.0, 1.9699, 1.9699], [1.9699, 0.0, 1.9699], [1.9699, 1.9699, 0.0], [0.0, 0.0, 3.9398], [0.0, 1.9699, 5.9097], [1.9699, 0.0, 5.9097], [1.9699, 1.9699, 3.9398], [0.0, 0.0, 7.8796], [0.0, 1.9699, 9.8495], [1.9699, 0.0, 9.8495], [1.9699, 1.9699, 7.8796], [0.0, 3.9398, 0.0], [0.0, 5.9097, 1.9699], [1.9699, 3.9398, 1.9699], [1.9699, 5.9097, 0.0], [0.0, 3.9398, 3.9398], [0.0, 5.9097, 5.9097], [1.9699, 3.9398, 5.9097], [1.9699, 5.9097, 3.9398], [0.0, 3.9398, 7.8796], [0.0, 5.9097, 9.8495], [1.9699, 3.9398, 9.8495], [1.9699, 5.9097, 7.8796], [0.0, 7.8796, 0.0], [0.0, 9.8495, 1.9699], [1.9699, 7.8796, 1.9699], [1.9699, 9.8495, 0.0], [0.0, 7.8796, 3.9398], [0.0, 9.8495, 5.9097], [1.9699, 7.8796, 5.9097], [1.9699, 9.8495, 3.9398], [0.0, 7.8796, 7.8796], [0.0, 9.8495, 9.8495], [1.9699, 7.8796, 9.8495], [1.9699, 9.8495, 7.8796], [3.9398, 0.0, 0.0], [3.9398, 1.9699, 1.9699], [5.9097, 0.0, 1.9699], [5.9097, 1.9699, 0.0], [3.9398, 0.0, 3.9398], [3.9398, 1.9699, 5.9097], [5.9097, 0.0, 5.9097], [5.9097, 1.9699, 3.9398], [3.9398, 0.0, 7.8796], [3.9398, 1.9699, 9.8495], [5.9097, 0.0, 9.8495], [5.9097, 1.9699, 7.8796], [3.9398, 3.9398, 0.0], [3.9398, 5.9097, 1.9699], [5.9097, 3.9398, 1.9699], [5.9097, 5.9097, 0.0], [3.9398, 3.9398, 3.9398], [3.9398, 5.9097, 5.9097], [5.9097, 3.9398, 5.9097], [5.9097, 5.9097, 3.9398], [3.9398, 3.9398, 7.8796], [3.9398, 5.9097, 9.8495], [5.9097, 3.9398, 9.8495], [5.9097, 5.9097, 7.8796], [3.9398, 7.8796, 0.0], [3.9398, 9.8495, 1.9699], [5.9097, 7.8796, 1.9699], [5.9097, 9.8495, 0.0], [3.9398, 7.8796, 3.9398], [3.9398, 9.8495, 5.9097], [5.9097, 7.8796, 5.9097], [5.9097, 9.8495, 3.9398], [3.9398, 7.8796, 7.8796], [3.9398, 9.8495, 9.8495], [5.9097, 7.8796, 9.8495], [5.9097, 9.8495, 7.8796], [7.8796, 0.0, 0.0], [7.8796, 1.9699, 1.9699], [9.8495, 0.0, 1.9699], [9.8495, 1.9699, 0.0], [7.8796, 0.0, 3.9398], [7.8796, 1.9699, 5.9097], [9.8495, 0.0, 5.9097], [9.8495, 1.9699, 3.9398], [7.8796, 0.0, 7.8796], [7.8796, 1.9699, 9.8495], [9.8495, 0.0, 9.8495], [9.8495, 1.9699, 7.8796], [7.8796, 3.9398, 0.0], [7.8796, 5.9097, 1.9699], [9.8495, 3.9398, 1.9699], [9.8495, 5.9097, 0.0], [7.8796, 3.9398, 3.9398], [7.8796, 5.9097, 5.9097], [9.8495, 3.9398, 5.9097], [9.8495, 5.9097, 3.9398], [7.8796, 3.9398, 7.8796], [7.8796, 5.9097, 9.8495], [9.8495, 3.9398, 9.8495], [9.8495, 5.9097, 7.8796], [7.8796, 7.8796, 0.0], [7.8796, 9.8495, 1.9699], [9.8495, 7.8796, 1.9699], [9.8495, 9.8495, 0.0], [7.8796, 7.8796, 3.9398], [7.8796, 9.8495, 5.9097], [9.8495, 7.8796, 5.9097], [9.8495, 9.8495, 3.9398], [7.8796, 7.8796, 7.8796], [7.8796, 9.8495, 9.8495], [9.8495, 7.8796, 9.8495], [9.8495, 9.8495, 7.8796]]}, "relaxed_by_dft_angstrom": {"symbols": ["Pt", "Pt", "Pt", "Pt", "Pt", "Pt", "Pt", "Pt", "Pt", "Pt", "Pt", "Pt", "Pt", "Pt", "Pt", "Pt", "Pt", "Pt", "Pt", "Pt", "Pt", "Pt", "Pt", "Pt", "Pt", "Pt", "Pt", "Pt", "Pt", "Pt", "Pt", "Pt", "Pt", "Pt", "Pt", "Pt", "Pt", "Pt", "Pt", "Pt", "Pt", "Pt", "Pt", "Pt", "Pt", "Pt", "Pt", "Pt", "Pt", "Pt", "Pt", "Pt", "Pt", "Pt", "Pt", "Pt", "Pt", "Pt", "Pt", "Pt", "Pt", "Pt", "Pt", "Pt", "Pt", "Pt", "Pt", "Pt", "Pt", "Pt", "Pt", "Pt", "Pt", "Pt", "Pt", "Pt", "Pt", "Pt", "Pt", "Pt", "Pt", "Pt", "Pt", "Pt", "Pt", "Pt", "Pt", "Pt", "Pt", "Pt", "Pt", "Pt", "Pt", "Pt", "Pt", "Pt", "Pt", "Pt", "Pt", "Pt", "Pt", "Pt", "Pt", "Pt", "Pt", "Pt", "Pt", "Pt"], "cell": [[11.8194, 0.0, 0.0], [0.0, 11.8194, 0.0], [0.0, 0.0, 11.8194]], "positions": [[-0.0, -0.0, -0.0], [-0.0, 1.9699, 1.9699], [1.9699, -0.0, 1.9699], [1.9699, 1.9699, -0.0], [-0.0, -0.0, 3.9398], [-0.0, 1.9699, 5.9097], [1.9699, -0.0, 5.9097], [1.9699, 1.9699, 3.9398], [-0.0, -0.0, 7.8796], [-0.0, 1.9699, 9.8495], [1.9699, -0.0, 9.8495], [1.9699, 1.9699, 7.8796], [-0.0, 3.9398, -0.0], [-0.0, 5.9097, 1.9699], [1.9699, 3.9398, 1.9699], [1.9699, 5.9097, -0.0], [-0.0, 3.9398, 3.9398], [-0.0, 5.9097, 5.9097], [1.9699, 3.9398, 5.9097], [1.9699, 5.9097, 3.9398], [-0.0, 3.9398, 7.8796], [-0.0, 5.9097, 9.8495], [1.9699, 3.9398, 9.8495], [1.9699, 5.9097, 7.8796], [-0.0, 7.8796, -0.0], [-0.0, 9.8495, 1.9699], [1.9699, 7.8796, 1.9699], [1.9699, 9.8495, -0.0], [-0.0, 7.8796, 3.9398], [-0.0, 9.8495, 5.9097], [1.9699, 7.8796, 5.9097], [1.9699, 9.8495, 3.9398], [-0.0, 7.8796, 7.8796], [-0.0, 9.8495, 9.8495], [1.9699, 7.8796, 9.8495], [1.9699, 9.8495, 7.8796], [3.9398, -0.0, -0.0], [3.9398, 1.9699, 1.9699], [5.9097, -0.0, 1.9699], [5.9097, 1.9699, -0.0], [3.9398, -0.0, 3.9398], [3.9398, 1.9699, 5.9097], [5.9097, -0.0, 5.9097], [5.9097, 1.9699, 3.9398], [3.9398, -0.0, 7.8796], [3.9398, 1.9699, 9.8495], [5.9097, -0.0, 9.8495], [5.9097, 1.9699, 7.8796], [3.9398, 3.9398, -0.0], [3.9398, 5.9097, 1.9699], [5.9097, 3.9398, 1.9699], [5.9097, 5.9097, -0.0], [3.9398, 3.9398, 3.9398], [3.9398, 5.9097, 5.9097], [5.9097, 3.9398, 5.9097], [5.9097, 5.9097, 3.9398], [3.9398, 3.9398, 7.8796], [3.9398, 5.9097, 9.8495], [5.9097, 3.9398, 9.8495], [5.9097, 5.9097, 7.8796], [3.9398, 7.8796, -0.0], [3.9398, 9.8495, 1.9699], [5.9097, 7.8796, 1.9699], [5.9097, 9.8495, -0.0], [3.9398, 7.8796, 3.9398], [3.9398, 9.8495, 5.9097], [5.9097, 7.8796, 5.9097], [5.9097, 9.8495, 3.9398], [3.9398, 7.8796, 7.8796], [3.9398, 9.8495, 9.8495], [5.9097, 7.8796, 9.8495], [5.9097, 9.8495, 7.8796], [7.8796, -0.0, -0.0], [7.8796, 1.9699, 1.9699], [9.8495, -0.0, 1.9699], [9.8495, 1.9699, -0.0], [7.8796, -0.0, 3.9398], [7.8796, 1.9699, 5.9097], [9.8495, -0.0, 5.9097], [9.8495, 1.9699, 3.9398], [7.8796, -0.0, 7.8796], [7.8796, 1.9699, 9.8495], [9.8495, -0.0, 9.8495], [9.8495, 1.9699, 7.8796], [7.8796, 3.9398, -0.0], [7.8796, 5.9097, 1.9699], [9.8495, 3.9398, 1.9699], [9.8495, 5.9097, -0.0], [7.8796, 3.9398, 3.9398], [7.8796, 5.9097, 5.9097], [9.8495, 3.9398, 5.9097], [9.8495, 5.9097, 3.9398], [7.8796, 3.9398, 7.8796], [7.8796, 5.9097, 9.8495], [9.8495, 3.9398, 9.8495], [9.8495, 5.9097, 7.8796], [7.8796, 7.8796, -0.0], [7.8796, 9.8495, 1.9699], [9.8495, 7.8796, 1.9699], [9.8495, 9.8495, -0.0], [7.8796, 7.8796, 3.9398], [7.8796, 9.8495, 5.9097], [9.8495, 7.8796, 5.9097], [9.8495, 9.8495, 3.9398], [7.8796, 7.8796, 7.8796], [7.8796, 9.8495, 9.8495], [9.8495, 7.8796, 9.8495], [9.8495, 9.8495, 7.8796]]}}, {"cell": "grain with one Ta", "site": "in place of one Pt, 12 neighbours at 2.75 Å and the next at 3.96", "energy_from_the_grain_eV": 0.0, "k_mesh": [6, 6, 6], "energy_eV": -1351384.0480706526, "stress_GPa": [[-0.5066, 0.0, -0.0], [0.0, -0.5066, -0.0], [-0.0, -0.0, -0.5066]], "total_site_moment_bohr_magnetons": 0.0, "start_made_by": "relaxation in the learned potential PET-OMat", "start_angstrom": {"symbols": ["Ta", "Pt", "Pt", "Pt", "Pt", "Pt", "Pt", "Pt", "Pt", "Pt", "Pt", "Pt", "Pt", "Pt", "Pt", "Pt", "Pt", "Pt", "Pt", "Pt", "Pt", "Pt", "Pt", "Pt", "Pt", "Pt", "Pt", "Pt", "Pt", "Pt", "Pt", "Pt", "Pt", "Pt", "Pt", "Pt", "Pt", "Pt", "Pt", "Pt", "Pt", "Pt", "Pt", "Pt", "Pt", "Pt", "Pt", "Pt", "Pt", "Pt", "Pt", "Pt", "Pt", "Pt", "Pt", "Pt", "Pt", "Pt", "Pt", "Pt", "Pt", "Pt", "Pt", "Pt", "Pt", "Pt", "Pt", "Pt", "Pt", "Pt", "Pt", "Pt", "Pt", "Pt", "Pt", "Pt", "Pt", "Pt", "Pt", "Pt", "Pt", "Pt", "Pt", "Pt", "Pt", "Pt", "Pt", "Pt", "Pt", "Pt", "Pt", "Pt", "Pt", "Pt", "Pt", "Pt", "Pt", "Pt", "Pt", "Pt", "Pt", "Pt", "Pt", "Pt", "Pt", "Pt", "Pt", "Pt"], "cell": [[11.8194, 0.0, 0.0], [0.0, 11.8194, 0.0], [0.0, 0.0, 11.8194]], "positions": [[0.001142, 0.002503, 0.005775], [0.001142, 1.946045, 1.949317], [1.944684, 0.002503, 1.949317], [1.944684, 1.946045, 0.005775], [0.001142, 0.002503, 3.958503], [0.001142, 1.979038, 5.915475], [1.977677, 0.002503, 5.915475], [1.96428, 1.965642, 3.936605], [0.001142, 0.002503, 7.872447], [0.001142, 1.946045, 9.881633], [1.944684, 0.002503, 9.881633], [1.96428, 1.965642, 7.894345], [0.001142, 3.955231, 0.005775], [0.001142, 5.912203, 1.98231], [1.96428, 3.933333, 1.968914], [1.977677, 5.912203, 0.005775], [0.001142, 3.95105, 3.954321], [0.001142, 5.912203, 5.915475], [1.972743, 3.940268, 5.915475], [1.972743, 5.912203, 3.94354], [0.001142, 3.95105, 7.876629], [0.001142, 5.912203, 9.84864], [1.96428, 3.933333, 9.862037], [1.972743, 5.912203, 7.88741], [0.001142, 7.869175, 0.005775], [0.001142, 9.878361, 1.949317], [1.96428, 7.891074, 1.968914], [1.944684, 9.878361, 0.005775], [0.001142, 7.873357, 3.954321], [0.001142, 9.845368, 5.915475], [1.972743, 7.884138, 5.915475], [1.96428, 9.858765, 3.936605], [0.001142, 7.873357, 7.876629], [0.001142, 9.878361, 9.881633], [1.96428, 7.891074, 9.862037], [1.96428, 9.858765, 7.894345], [3.95387, 0.002503, 0.005775], [3.931971, 1.965642, 1.968914], [5.910842, 0.002503, 1.98231], [5.910842, 1.979038, 0.005775], [3.949688, 0.002503, 3.954321], [3.938906, 1.974104, 5.915475], [5.910842, 0.002503, 5.915475], [5.910842, 1.974104, 3.94354], [3.949688, 0.002503, 7.876629], [3.931971, 1.965642, 9.862037], [5.910842, 0.002503, 9.84864], [5.910842, 1.974104, 7.88741], [3.949688, 3.95105, 0.005775], [3.938906, 5.912203, 1.977376], [5.910842, 3.940268, 1.977376], [5.910842, 5.912203, 0.005775], [3.936014, 3.937375, 3.940647], [3.940534, 5.912203, 5.915475], [5.910842, 3.941895, 5.915475], [5.910842, 5.912203, 3.945167], [3.936014, 3.937375, 7.890303], [3.938906, 5.912203, 9.853574], [5.910842, 3.940268, 9.853574], [5.910842, 5.912203, 7.885783], [3.949688, 7.873357, 0.005775], [3.931971, 9.858765, 1.968914], [5.910842, 7.884138, 1.977376], [5.910842, 9.845368, 0.005775], [3.936014, 7.887031, 3.940647], [3.938906, 9.850302, 5.915475], [5.910842, 7.882511, 5.915475], [5.910842, 9.850302, 3.94354], [3.936014, 7.887031, 7.890303], [3.931971, 9.858765, 9.862037], [5.910842, 7.884138, 9.853574], [5.910842, 9.850302, 7.88741], [7.867813, 0.002503, 0.005775], [7.889712, 1.965642, 1.968914], [9.876999, 0.002503, 1.949317], [9.876999, 1.946045, 0.005775], [7.871995, 0.002503, 3.954321], [7.882777, 1.974104, 5.915475], [9.844006, 0.002503, 5.915475], [9.857403, 1.965642, 3.936605], [7.871995, 0.002503, 7.876629], [7.889712, 1.965642, 9.862037], [9.876999, 0.002503, 9.881633], [9.857403, 1.965642, 7.894345], [7.871995, 3.95105, 0.005775], [7.882777, 5.912203, 1.977376], [9.857403, 3.933333, 1.968914], [9.844006, 5.912203, 0.005775], [7.885669, 3.937375, 3.940647], [7.881149, 5.912203, 5.915475], [9.84894, 3.940268, 5.915475], [9.84894, 5.912203, 3.94354], [7.885669, 3.937375, 7.890303], [7.882777, 5.912203, 9.853574], [9.857403, 3.933333, 9.862037], [9.84894, 5.912203, 7.88741], [7.871995, 7.873357, 0.005775], [7.889712, 9.858765, 1.968914], [9.857403, 7.891074, 1.968914], [9.876999, 9.878361, 0.005775], [7.885669, 7.887031, 3.940647], [7.882777, 9.850302, 5.915475], [9.84894, 7.884138, 5.915475], [9.857403, 9.858765, 3.936605], [7.885669, 7.887031, 7.890303], [7.889712, 9.858765, 9.862037], [9.857403, 7.891074, 9.862037], [9.857403, 9.858765, 7.894345]]}, "relaxed_by_dft_angstrom": {"symbols": ["Ta", "Pt", "Pt", "Pt", "Pt", "Pt", "Pt", "Pt", "Pt", "Pt", "Pt", "Pt", "Pt", "Pt", "Pt", "Pt", "Pt", "Pt", "Pt", "Pt", "Pt", "Pt", "Pt", "Pt", "Pt", "Pt", "Pt", "Pt", "Pt", "Pt", "Pt", "Pt", "Pt", "Pt", "Pt", "Pt", "Pt", "Pt", "Pt", "Pt", "Pt", "Pt", "Pt", "Pt", "Pt", "Pt", "Pt", "Pt", "Pt", "Pt", "Pt", "Pt", "Pt", "Pt", "Pt", "Pt", "Pt", "Pt", "Pt", "Pt", "Pt", "Pt", "Pt", "Pt", "Pt", "Pt", "Pt", "Pt", "Pt", "Pt", "Pt", "Pt", "Pt", "Pt", "Pt", "Pt", "Pt", "Pt", "Pt", "Pt", "Pt", "Pt", "Pt", "Pt", "Pt", "Pt", "Pt", "Pt", "Pt", "Pt", "Pt", "Pt", "Pt", "Pt", "Pt", "Pt", "Pt", "Pt", "Pt", "Pt", "Pt", "Pt", "Pt", "Pt", "Pt", "Pt", "Pt", "Pt"], "cell": [[11.8194, 0.0, 0.0], [0.0, 11.8194, 0.0], [0.0, 0.0, 11.8194]], "positions": [[0.001142, 0.002503, 0.005775], [0.001142, 1.94719, 1.950462], [1.945829, 0.002503, 1.950462], [1.945829, 1.94719, 0.005775], [0.001142, 0.002503, 3.968826], [0.001142, 1.981173, 5.915475], [1.979811, 0.002503, 5.915475], [1.964629, 1.965991, 3.937468], [0.001142, 0.002503, 7.862124], [0.001142, 1.94719, 9.880488], [1.945829, 0.002503, 9.880488], [1.964629, 1.965991, 7.893483], [0.001142, 3.965554, 0.005775], [0.001142, 5.912203, 1.984445], [1.964629, 3.934196, 1.969263], [1.979811, 5.912203, 0.005775], [0.001142, 3.950367, 3.953639], [0.001142, 5.912203, 5.915475], [1.973633, 3.940982, 5.915475], [1.973633, 5.912203, 3.944254], [0.001142, 3.950367, 7.877312], [0.001142, 5.912203, 9.846505], [1.964629, 3.934196, 9.861687], [1.973633, 5.912203, 7.886696], [0.001142, 7.858852, 0.005775], [0.001142, 9.877216, 1.950462], [1.964629, 7.890211, 1.969263], [1.945829, 9.877216, 0.005775], [0.001142, 7.87404, 3.953639], [0.001142, 9.843233, 5.915475], [1.973633, 7.883424, 5.915475], [1.964629, 9.858415, 3.937468], [0.001142, 7.87404, 7.877312], [0.001142, 9.877216, 9.880488], [1.964629, 7.890211, 9.861687], [1.964629, 9.858415, 7.893483], [3.964193, 0.002503, 0.005775], [3.932834, 1.965991, 1.969263], [5.910842, 0.002503, 1.984445], [5.910842, 1.981173, 0.005775], [3.949005, 0.002503, 3.953639], [3.939621, 1.974995, 5.915475], [5.910842, 0.002503, 5.915475], [5.910842, 1.974995, 3.944254], [3.949005, 0.002503, 7.877312], [3.932834, 1.965991, 9.861687], [5.910842, 0.002503, 9.846505], [5.910842, 1.974995, 7.886696], [3.949005, 3.950367, 0.005775], [3.939621, 5.912203, 1.978267], [5.910842, 3.940982, 1.978267], [5.910842, 5.912203, 0.005775], [3.93575, 3.937112, 3.940384], [3.940613, 5.912203, 5.915475], [5.910842, 3.941975, 5.915475], [5.910842, 5.912203, 3.945247], [3.93575, 3.937112, 7.890567], [3.939621, 5.912203, 9.852683], [5.910842, 3.940982, 9.852683], [5.910842, 5.912203, 7.885703], [3.949005, 7.87404, 0.005775], [3.932834, 9.858415, 1.969263], [5.910842, 7.883424, 1.978267], [5.910842, 9.843233, 0.005775], [3.93575, 7.887295, 3.940384], [3.939621, 9.849412, 5.915475], [5.910842, 7.882432, 5.915475], [5.910842, 9.849412, 3.944254], [3.93575, 7.887295, 7.890567], [3.932834, 9.858415, 9.861687], [5.910842, 7.883424, 9.852683], [5.910842, 9.849412, 7.886696], [7.857491, 0.002503, 0.005775], [7.888849, 1.965991, 1.969263], [9.875855, 0.002503, 1.950462], [9.875855, 1.94719, 0.005775], [7.872678, 0.002503, 3.953639], [7.882062, 1.974995, 5.915475], [9.841872, 0.002503, 5.915475], [9.857054, 1.965991, 3.937468], [7.872678, 0.002503, 7.877312], [7.888849, 1.965991, 9.861687], [9.875855, 0.002503, 9.880488], [9.857054, 1.965991, 7.893483], [7.872678, 3.950367, 0.005775], [7.882062, 5.912203, 1.978267], [9.857054, 3.934196, 1.969263], [9.841872, 5.912203, 0.005775], [7.885933, 3.937112, 3.940384], [7.88107, 5.912203, 5.915475], [9.84805, 3.940982, 5.915475], [9.84805, 5.912203, 3.944254], [7.885933, 3.937112, 7.890567], [7.882062, 5.912203, 9.852683], [9.857054, 3.934196, 9.861687], [9.84805, 5.912203, 7.886696], [7.872678, 7.87404, 0.005775], [7.888849, 9.858415, 1.969263], [9.857054, 7.890211, 1.969263], [9.875855, 9.877216, 0.005775], [7.885933, 7.887295, 3.940384], [7.882062, 9.849412, 5.915475], [9.84805, 7.883424, 5.915475], [9.857054, 9.858415, 3.937468], [7.885933, 7.887295, 7.890567], [7.888849, 9.858415, 9.861687], [9.857054, 7.890211, 9.861687], [9.857054, 9.858415, 7.893483]]}}, {"cell": "clean Σ5(210) tilt boundary", "k_mesh": [4, 4, 2], "energy_eV": -1103228.8338448205, "stress_GPa": [[5.284, 0.005, -0.0001], [0.005, 3.7323, -0.0756], [-0.0001, -0.0756, -1.5503]], "total_site_moment_bohr_magnetons": 0.0, "start_made_by": "relaxation in the learned potential PET-OMat", "start_angstrom": {"symbols": ["Pt", "Pt", "Pt", "Pt", "Pt", "Pt", "Pt", "Pt", "Pt", "Pt", "Pt", "Pt", "Pt", "Pt", "Pt", "Pt", "Pt", "Pt", "Pt", "Pt", "Pt", "Pt", "Pt", "Pt", "Pt", "Pt", "Pt", "Pt", "Pt", "Pt", "Pt", "Pt", "Pt", "Pt", "Pt", "Pt", "Pt", "Pt", "Pt", "Pt", "Pt", "Pt", "Pt", "Pt", "Pt", "Pt", "Pt", "Pt", "Pt", "Pt", "Pt", "Pt", "Pt", "Pt", "Pt", "Pt", "Pt", "Pt", "Pt", "Pt", "Pt", "Pt", "Pt", "Pt", "Pt", "Pt", "Pt", "Pt", "Pt", "Pt", "Pt", "Pt", "Pt", "Pt", "Pt", "Pt", "Pt", "Pt", "Pt", "Pt", "Pt", "Pt", "Pt", "Pt", "Pt", "Pt", "Pt", "Pt"], "cell": [[7.8796, 0.0, 0.0], [0.0, 8.809661, 0.0], [1.9699, 1.321449, 20.163874]], "positions": [[4.420425, 8.940608, 15.567156], [6.389138, 1.971275, 16.802819], [4.419363, 3.713237, 17.410833], [4.419332, 9.838997, 18.395701], [6.389177, 2.865525, 19.31274], [0.479443, 7.724606, 0.01131], [2.449308, 0.690646, 0.873755], [4.419154, 2.526835, 1.790793], [4.419123, 8.652595, 2.775661], [2.449347, 1.584896, 3.383676], [2.44816, 7.830054, 4.619339], [2.450258, 1.742711, 14.331318], [4.420389, 3.486267, 13.748027], [2.449947, 5.22453, 12.743186], [2.449637, 2.652631, 11.829232], [4.419395, 4.417099, 10.988842], [8.359043, 1.778086, 10.093247], [2.449191, 3.543902, 9.197652], [4.418948, 5.308371, 8.357262], [4.418639, 2.736472, 7.443308], [2.448196, 4.474734, 6.438467], [2.448428, 1.81346, 5.855177], [6.390325, 4.535777, 15.567156], [8.359038, 6.376106, 16.802819], [6.389263, 8.118067, 17.410833], [6.389232, 5.434167, 18.395701], [8.359077, 7.270356, 19.31274], [2.449343, 3.319776, 0.01131], [4.419208, 5.095476, 0.873755], [6.389054, 6.931665, 1.790793], [6.389023, 4.247765, 2.775661], [4.419247, 5.989726, 3.383676], [4.41806, 3.425224, 4.619339], [4.420158, 6.147541, 14.331318], [6.390289, 7.891098, 13.748027], [4.419847, 9.62936, 12.743186], [4.419537, 7.057461, 11.829232], [6.389295, 8.82193, 10.988842], [2.449343, 6.182916, 10.093247], [4.419091, 7.948732, 9.197652], [6.388848, 0.90354, 8.357262], [6.388539, 7.141302, 7.443308], [4.418096, 8.879565, 6.438467], [4.418328, 6.21829, 5.855177], [8.360225, 8.940608, 15.567156], [2.449338, 1.971275, 16.802819], [8.359163, 3.713237, 17.410833], [8.359132, 9.838997, 18.395701], [2.449377, 2.865525, 19.31274], [4.419243, 7.724606, 0.01131], [6.389108, 0.690646, 0.873755], [0.479354, 2.526835, 1.790793], [0.479323, 8.652595, 2.775661], [6.389147, 1.584896, 3.383676], [6.38796, 7.830054, 4.619339], [6.390058, 1.742711, 14.331318], [8.360189, 3.486267, 13.748027], [6.389747, 5.22453, 12.743186], [6.389437, 2.652631, 11.829232], [8.359195, 4.417099, 10.988842], [4.419243, 1.778086, 10.093247], [6.388991, 3.543902, 9.197652], [8.358748, 5.308371, 8.357262], [8.358439, 2.736472, 7.443308], [6.387996, 4.474734, 6.438467], [6.388228, 1.81346, 5.855177], [2.450525, 4.535777, 15.567156], [4.419238, 6.376106, 16.802819], [2.449463, 8.118067, 17.410833], [2.449432, 5.434167, 18.395701], [4.419277, 7.270356, 19.31274], [6.389143, 3.319776, 0.01131], [0.479408, 5.095476, 0.873755], [2.449254, 6.931665, 1.790793], [2.449223, 4.247765, 2.775661], [0.479447, 5.989726, 3.383676], [0.47826, 3.425224, 4.619339], [8.359958, 6.147541, 14.331318], [2.450489, 7.891098, 13.748027], [8.359647, 9.62936, 12.743186], [8.359337, 7.057461, 11.829232], [2.449495, 8.82193, 10.988842], [6.389143, 6.182916, 10.093247], [8.358891, 7.948732, 9.197652], [2.449048, 0.90354, 8.357262], [2.448739, 7.141302, 7.443308], [8.357896, 8.879565, 6.438467], [8.358128, 6.21829, 5.855177]]}, "relaxed_by_dft_angstrom": {"symbols": ["Pt", "Pt", "Pt", "Pt", "Pt", "Pt", "Pt", "Pt", "Pt", "Pt", "Pt", "Pt", "Pt", "Pt", "Pt", "Pt", "Pt", "Pt", "Pt", "Pt", "Pt", "Pt", "Pt", "Pt", "Pt", "Pt", "Pt", "Pt", "Pt", "Pt", "Pt", "Pt", "Pt", "Pt", "Pt", "Pt", "Pt", "Pt", "Pt", "Pt", "Pt", "Pt", "Pt", "Pt", "Pt", "Pt", "Pt", "Pt", "Pt", "Pt", "Pt", "Pt", "Pt", "Pt", "Pt", "Pt", "Pt", "Pt", "Pt", "Pt", "Pt", "Pt", "Pt", "Pt", "Pt", "Pt", "Pt", "Pt", "Pt", "Pt", "Pt", "Pt", "Pt", "Pt", "Pt", "Pt", "Pt", "Pt", "Pt", "Pt", "Pt", "Pt", "Pt", "Pt", "Pt", "Pt", "Pt", "Pt"], "cell": [[7.8796, 0.0, 0.0], [0.0, 8.809661, 0.0], [1.9699, 1.321449, 20.163874]], "positions": [[4.418885, 8.900562, 15.565268], [6.38922, 1.964491, 16.80086], [4.419169, 3.714616, 17.413106], [4.419176, 9.846449, 18.402788], [6.389084, 2.867283, 19.309547], [0.479443, 7.724607, 0.01131], [2.449401, 0.688888, 0.876948], [4.41931, 2.519383, 1.783707], [4.419316, 8.651215, 2.773388], [2.449265, 1.59168, 3.385634], [2.449701, 7.8701, 4.621226], [2.449333, 1.714236, 14.336395], [4.419274, 3.464528, 13.737968], [2.449259, 5.21137, 12.732208], [2.449268, 2.638514, 11.83629], [4.41917, 4.408812, 10.97956], [8.359043, 1.778085, 10.093247], [2.449416, 3.552189, 9.206934], [4.419317, 5.322488, 8.350204], [4.419327, 2.749631, 7.454286], [2.449311, 4.496473, 6.448527], [2.449353, 1.841935, 5.8501], [6.388785, 4.495732, 15.565268], [8.35912, 6.369321, 16.80086], [6.389069, 8.119447, 17.413106], [6.389076, 5.441619, 18.402788], [8.358984, 7.272113, 19.309547], [2.449343, 3.319776, 0.01131], [4.419301, 5.093718, 0.876948], [6.38921, 6.924213, 1.783707], [6.389216, 4.246385, 2.773388], [4.419165, 5.99651, 3.385634], [4.419601, 3.465269, 4.621226], [4.419233, 6.119067, 14.336395], [6.389174, 7.869359, 13.737968], [4.419159, 9.616201, 12.732208], [4.419168, 7.043344, 11.83629], [6.38907, 8.813643, 10.97956], [2.449343, 6.182916, 10.093247], [4.419316, 7.95702, 9.206934], [6.389217, 0.917657, 8.350204], [6.389227, 7.154462, 7.454286], [4.419211, 8.901304, 6.448527], [4.419253, 6.246765, 5.8501], [8.358685, 8.900562, 15.565268], [2.44942, 1.964491, 16.80086], [8.358969, 3.714616, 17.413106], [8.358976, 9.846449, 18.402788], [2.449284, 2.867283, 19.309547], [4.419243, 7.724607, 0.01131], [6.389201, 0.688888, 0.876948], [0.47951, 2.519383, 1.783707], [0.479516, 8.651215, 2.773388], [6.389065, 1.59168, 3.385634], [6.389501, 7.8701, 4.621226], [6.389133, 1.714236, 14.336395], [8.359074, 3.464528, 13.737968], [6.389059, 5.21137, 12.732208], [6.389068, 2.638514, 11.83629], [8.35897, 4.408812, 10.97956], [4.419243, 1.778085, 10.093247], [6.389216, 3.552189, 9.206934], [8.359117, 5.322488, 8.350204], [8.359127, 2.749631, 7.454286], [6.389111, 4.496473, 6.448527], [6.389153, 1.841935, 5.8501], [2.448985, 4.495732, 15.565268], [4.41932, 6.369321, 16.80086], [2.449269, 8.119447, 17.413106], [2.449276, 5.441619, 18.402788], [4.419184, 7.272113, 19.309547], [6.389143, 3.319776, 0.01131], [0.479501, 5.093718, 0.876948], [2.44941, 6.924213, 1.783707], [2.449416, 4.246385, 2.773388], [0.479365, 5.99651, 3.385634], [0.479801, 3.465269, 4.621226], [8.359033, 6.119067, 14.336395], [2.449374, 7.869359, 13.737968], [8.358959, 9.616201, 12.732208], [8.358968, 7.043344, 11.83629], [2.44927, 8.813643, 10.97956], [6.389143, 6.182916, 10.093247], [8.359116, 7.95702, 9.206934], [2.449417, 0.917657, 8.350204], [2.449427, 7.154462, 7.454286], [8.359011, 8.901304, 6.448527], [8.359053, 6.246765, 5.8501]]}}, {"cell": "Σ5(210) tilt boundary with one Ta", "site": "in place of one Pt, 0.1 Å from site 8, 12 neighbours at 2.66–2.81 Å and the next at 3.94", "energy_from_the_grain_eV": -0.073, "k_mesh": [4, 4, 2], "energy_eV": -1100640.1491635714, "stress_GPa": [[4.7511, -0.0018, 0.0026], [-0.0018, 3.072, -0.0819], [0.0026, -0.0819, -1.4901]], "total_site_moment_bohr_magnetons": 0.0, "start_made_by": "relaxation in the learned potential PET-OMat", "start_angstrom": {"symbols": ["Pt", "Pt", "Pt", "Pt", "Pt", "Pt", "Pt", "Pt", "Pt", "Pt", "Pt", "Pt", "Pt", "Pt", "Ta", "Pt", "Pt", "Pt", "Pt", "Pt", "Pt", "Pt", "Pt", "Pt", "Pt", "Pt", "Pt", "Pt", "Pt", "Pt", "Pt", "Pt", "Pt", "Pt", "Pt", "Pt", "Pt", "Pt", "Pt", "Pt", "Pt", "Pt", "Pt", "Pt", "Pt", "Pt", "Pt", "Pt", "Pt", "Pt", "Pt", "Pt", "Pt", "Pt", "Pt", "Pt", "Pt", "Pt", "Pt", "Pt", "Pt", "Pt", "Pt", "Pt", "Pt", "Pt", "Pt", "Pt", "Pt", "Pt", "Pt", "Pt", "Pt", "Pt", "Pt", "Pt", "Pt", "Pt", "Pt", "Pt", "Pt", "Pt", "Pt", "Pt", "Pt", "Pt", "Pt", "Pt"], "cell": [[7.8796, 0.0, 0.0], [0.0, 8.809661, 0.0], [1.9699, 1.321449, 20.163874]], "positions": [[4.446212, 8.876491, 15.533666], [6.39255, 2.090511, 16.779863], [4.43671, 3.846596, 17.432972], [4.420074, 9.963193, 18.381626], [6.394462, 2.975814, 19.303699], [0.483045, 7.833689, -0.001442], [2.462257, 0.787811, 0.87044], [4.422017, 2.628042, 1.785176], [4.426842, 8.764468, 2.769138], [2.452808, 1.692626, 3.374852], [2.45048, 7.86786, 4.615553], [2.445228, 1.539248, 14.38511], [4.368262, 3.348303, 13.732627], [2.446636, 5.087373, 12.726633], [2.446646, 2.553675, 11.862507], [4.391329, 4.295325, 11.009973], [8.385346, 1.702918, 10.129697], [2.446473, 3.443596, 9.253617], [4.419326, 5.235624, 8.377671], [4.416863, 2.649261, 7.472913], [2.447023, 4.4053, 6.473874], [2.446841, 1.771495, 5.841932], [6.387192, 4.610082, 15.629673], [8.383158, 6.485901, 16.79626], [6.391661, 8.240504, 17.414676], [6.39246, 5.571956, 18.415511], [8.368054, 7.385882, 19.306218], [2.454845, 3.429715, 0.027048], [4.422942, 5.200954, 0.883523], [6.393534, 7.026905, 1.777918], [6.390087, 4.365676, 2.794442], [4.417624, 6.119072, 3.3868], [4.424773, 3.479295, 4.634585], [4.410302, 6.012412, 14.342437], [6.386552, 7.757056, 13.743187], [4.389652, 9.563997, 12.717375], [4.410028, 6.961275, 11.842628], [6.385861, 8.738782, 10.978402], [2.44631, 6.088076, 10.094705], [4.399746, 7.892634, 9.206776], [6.385582, 0.825567, 8.33822], [6.386979, 7.073798, 7.461195], [4.402369, 8.799267, 6.42676], [4.426519, 6.132645, 5.860204], [8.326471, 8.874688, 15.532396], [2.456177, 2.148471, 16.81287], [8.348019, 3.845091, 17.431515], [8.365518, 9.963046, 18.3799], [2.452509, 2.980374, 19.333354], [4.423283, 7.828145, -0.001709], [6.384758, 0.786872, 0.871545], [0.483263, 2.626595, 1.788342], [0.478099, 8.764801, 2.767427], [6.392722, 1.706619, 3.377162], [6.388313, 7.872138, 4.626842], [6.386088, 1.622297, 14.337168], [8.403934, 3.349329, 13.733698], [6.386628, 5.115949, 12.740128], [6.385979, 2.554647, 11.855567], [8.381674, 4.295145, 11.010633], [4.386184, 1.703038, 10.130347], [6.386348, 3.461074, 9.244341], [8.354126, 5.235221, 8.377498], [8.35629, 2.648924, 7.472974], [6.387401, 4.388779, 6.502128], [6.387234, 1.739529, 5.848964], [2.446796, 4.555122, 15.592154], [4.402698, 6.48675, 16.795643], [2.451438, 8.270848, 17.388644], [2.452549, 5.556069, 18.421234], [4.417396, 7.385429, 19.305838], [6.391238, 3.430321, 0.02721], [0.483021, 5.200377, 0.886911], [2.450953, 7.028577, 1.773998], [2.453426, 4.357964, 2.795368], [0.486974, 6.117885, 3.388436], [0.4731, 3.478973, 4.631955], [8.362976, 6.01325, 14.342683], [2.446868, 7.76354, 13.743371], [8.382533, 9.564295, 12.717164], [8.362476, 6.961278, 11.842685], [2.446056, 8.754772, 10.993581], [6.3867, 6.129449, 10.09893], [8.371897, 7.892728, 9.207001], [2.446005, 0.830808, 8.334127], [2.447081, 7.057093, 7.449595], [8.371851, 8.799288, 6.426184], [8.347905, 6.133202, 5.860814]]}, "relaxed_by_dft_angstrom": {"symbols": ["Pt", "Pt", "Pt", "Pt", "Pt", "Pt", "Pt", "Pt", "Pt", "Pt", "Pt", "Pt", "Pt", "Pt", "Ta", "Pt", "Pt", "Pt", "Pt", "Pt", "Pt", "Pt", "Pt", "Pt", "Pt", "Pt", "Pt", "Pt", "Pt", "Pt", "Pt", "Pt", "Pt", "Pt", "Pt", "Pt", "Pt", "Pt", "Pt", "Pt", "Pt", "Pt", "Pt", "Pt", "Pt", "Pt", "Pt", "Pt", "Pt", "Pt", "Pt", "Pt", "Pt", "Pt", "Pt", "Pt", "Pt", "Pt", "Pt", "Pt", "Pt", "Pt", "Pt", "Pt", "Pt", "Pt", "Pt", "Pt", "Pt", "Pt", "Pt", "Pt", "Pt", "Pt", "Pt", "Pt", "Pt", "Pt", "Pt", "Pt", "Pt", "Pt", "Pt", "Pt", "Pt", "Pt", "Pt", "Pt"], "cell": [[7.8796, 0.0, 0.0], [0.0, 8.809661, 0.0], [1.9699, 1.321449, 20.163874]], "positions": [[4.437528, 8.868584, 15.524974], [6.392206, 2.092983, 16.779989], [4.427893, 3.830765, 17.427688], [4.420712, 9.949895, 18.376468], [6.392784, 2.968561, 19.30583], [0.481693, 7.83122, -0.004208], [2.45786, 0.792129, 0.868753], [4.423001, 2.632615, 1.781294], [4.424854, 8.773516, 2.759183], [2.454002, 1.710428, 3.372775], [2.450818, 7.878103, 4.605987], [2.447812, 1.558194, 14.376082], [4.386903, 3.355457, 13.745714], [2.447433, 5.079465, 12.740245], [2.447301, 2.560024, 11.875815], [4.391384, 4.298196, 11.021721], [8.382823, 1.703572, 10.126289], [2.446657, 3.440185, 9.261607], [4.418236, 5.237272, 8.390102], [4.414343, 2.64779, 7.472292], [2.446251, 4.38873, 6.482143], [2.446726, 1.752957, 5.840307], [6.389368, 4.616926, 15.622439], [8.366309, 6.475345, 16.807395], [6.39101, 8.238075, 17.408405], [6.39118, 5.558131, 18.418758], [8.364193, 7.380388, 19.311716], [2.453215, 3.42935, 0.020524], [4.422902, 5.204069, 0.891572], [6.393228, 7.032156, 1.776493], [6.389856, 4.373558, 2.791104], [4.41659, 6.134013, 3.39558], [4.42778, 3.495125, 4.632365], [4.39786, 6.023707, 14.34779], [6.387442, 7.754607, 13.718095], [4.387917, 9.573083, 12.718776], [4.407497, 6.969305, 11.836003], [6.386631, 8.747506, 10.973925], [2.446601, 6.096059, 10.10213], [4.399967, 7.895249, 9.196483], [6.386889, 0.829772, 8.336669], [6.386681, 7.06814, 7.461843], [4.410079, 8.787453, 6.412962], [4.422446, 6.117133, 5.872339], [8.338925, 8.866279, 15.523527], [2.452431, 2.117896, 16.810244], [8.354723, 3.830721, 17.428326], [8.36295, 9.950632, 18.377395], [2.451045, 2.972536, 19.331693], [4.42235, 7.826679, -0.005977], [6.386475, 0.791212, 0.873055], [0.481171, 2.630313, 1.785392], [0.478745, 8.774764, 2.762854], [6.390332, 1.714626, 3.382572], [6.388255, 7.874259, 4.617963], [6.387346, 1.604124, 14.339184], [8.389413, 3.355431, 13.7465], [6.387305, 5.127515, 12.753002], [6.387226, 2.566761, 11.858978], [8.381881, 4.29823, 11.022109], [4.390738, 1.703611, 10.125764], [6.386818, 3.46663, 9.246934], [8.354859, 5.23724, 8.38981], [8.359423, 2.647669, 7.472292], [6.387678, 4.382871, 6.508314], [6.386826, 1.740829, 5.855231], [2.449171, 4.548096, 15.59758], [4.416781, 6.476434, 16.806829], [2.450236, 8.246572, 17.389929], [2.45235, 5.548528, 18.417457], [4.419005, 7.378978, 19.31174], [6.390893, 3.429906, 0.020783], [0.48136, 5.204689, 0.891934], [2.450379, 7.033127, 1.771074], [2.45274, 4.367934, 2.790996], [0.486937, 6.131739, 3.395915], [0.470606, 3.492446, 4.628271], [8.377464, 6.023888, 14.347849], [2.447932, 7.769504, 13.730288], [8.386594, 9.57309, 12.719158], [8.366111, 6.969404, 11.83607], [2.446933, 8.762228, 10.982364], [6.387073, 6.127833, 10.110976], [8.37348, 7.895613, 9.196017], [2.44682, 0.827258, 8.321968], [2.446888, 7.055576, 7.446906], [8.364451, 8.787715, 6.411812], [8.350636, 6.118282, 5.871764]]}}, {"cell": "Σ5(210) tilt boundary with one Ta", "site": "in place of one Pt, 0.1 Å from site 6, 12 neighbours at 2.67–2.82 Å and the next at 3.86", "energy_from_the_grain_eV": -0.063, "k_mesh": [4, 4, 2], "energy_eV": -1100640.1390810825, "stress_GPa": [[4.77, 0.0028, -0.0051], [0.0028, 3.242, -0.1244], [-0.0051, -0.1244, -1.6825]], "total_site_moment_bohr_magnetons": 0.0, "start_made_by": "relaxation in the learned potential PET-OMat", "start_angstrom": {"symbols": ["Pt", "Pt", "Pt", "Pt", "Pt", "Pt", "Pt", "Pt", "Pt", "Pt", "Pt", "Pt", "Pt", "Pt", "Pt", "Pt", "Pt", "Pt", "Pt", "Ta", "Pt", "Pt", "Pt", "Pt", "Pt", "Pt", "Pt", "Pt", "Pt", "Pt", "Pt", "Pt", "Pt", "Pt", "Pt", "Pt", "Pt", "Pt", "Pt", "Pt", "Pt", "Pt", "Pt", "Pt", "Pt", "Pt", "Pt", "Pt", "Pt", "Pt", "Pt", "Pt", "Pt", "Pt", "Pt", "Pt", "Pt", "Pt", "Pt", "Pt", "Pt", "Pt", "Pt", "Pt", "Pt", "Pt", "Pt", "Pt", "Pt", "Pt", "Pt", "Pt", "Pt", "Pt", "Pt", "Pt", "Pt", "Pt", "Pt", "Pt", "Pt", "Pt", "Pt", "Pt", "Pt", "Pt", "Pt", "Pt"], "cell": [[7.8796, 0.0, 0.0], [0.0, 8.809661, 0.0], [1.9699, 1.321449, 20.163874]], "positions": [[4.418621, 8.916701, 15.586667], [6.390974, 1.977005, 16.795111], [4.421524, 3.731904, 17.417671], [4.420817, 9.857429, 18.403627], [6.392773, 2.876698, 19.299707], [0.481857, 7.735696, 0.022089], [2.45299, 0.693567, 0.866275], [4.421285, 2.534231, 1.761875], [4.421017, 8.652028, 2.778675], [2.467414, 1.613237, 3.354653], [2.463905, 7.934802, 4.66146], [2.440768, 1.711607, 14.33381], [4.416119, 3.454911, 13.75381], [2.455553, 5.211784, 12.75714], [2.450976, 2.640935, 11.826638], [4.416648, 4.405294, 10.999651], [8.357364, 1.77648, 10.06992], [2.46282, 3.535321, 9.178187], [4.416941, 5.242833, 8.332262], [4.417567, 2.685563, 7.405706], [2.496834, 4.451043, 6.466178], [2.419486, 1.818149, 5.830314], [6.389194, 4.50611, 15.578053], [8.363464, 6.384703, 16.806427], [6.395564, 8.13412, 17.421795], [6.392041, 5.456971, 18.408519], [8.365548, 7.285789, 19.316857], [2.448779, 3.333196, 0.016634], [4.42331, 5.105954, 0.879125], [6.390063, 6.935778, 1.798156], [6.391008, 4.256896, 2.791317], [4.421952, 5.992082, 3.382231], [4.419361, 3.400365, 4.659797], [4.416674, 6.118715, 14.349875], [6.384578, 7.874136, 13.741502], [4.416332, 9.6146, 12.738791], [4.417045, 7.04623, 11.853431], [6.378057, 8.814635, 10.967292], [2.46476, 6.146922, 10.108461], [4.417161, 7.946778, 9.237403], [6.346169, 0.92515, 8.341205], [6.362086, 7.117589, 7.487139], [4.417143, 8.905704, 6.48346], [4.4168, 6.224154, 5.832568], [8.356919, 8.905408, 15.559853], [2.45451, 1.980855, 16.797956], [8.361648, 3.727252, 17.417298], [8.362852, 9.858183, 18.400015], [2.451898, 2.879082, 19.308658], [4.422949, 7.732022, 0.015693], [6.391783, 0.694083, 0.867219], [0.482008, 2.535348, 1.792935], [0.481293, 8.670694, 2.785251], [6.375581, 1.613331, 3.355449], [6.373215, 7.934867, 4.661173], [6.391905, 1.711611, 14.331079], [8.357136, 3.466371, 13.741935], [6.377873, 5.211169, 12.756823], [6.382769, 2.641078, 11.825284], [8.356453, 4.415788, 11.017127], [4.416742, 1.814272, 10.053739], [6.371485, 3.53508, 9.177341], [8.357302, 5.296143, 8.355342], [8.357134, 2.728096, 7.451964], [6.338768, 4.451395, 6.465335], [6.414938, 1.817971, 5.83076], [2.446826, 4.509512, 15.580063], [4.4218, 6.391316, 16.810292], [2.447762, 8.136139, 17.419794], [2.451713, 5.458286, 18.413907], [4.419044, 7.28589, 19.319662], [6.395485, 3.332781, 0.016839], [0.481745, 5.108827, 0.89412], [2.453427, 6.935623, 1.798423], [2.451454, 4.257449, 2.790956], [0.481965, 6.035326, 3.398133], [0.479918, 3.588862, 4.680405], [8.355756, 6.123329, 14.341394], [2.449165, 7.874143, 13.742265], [8.357078, 9.622358, 12.708423], [8.356855, 7.041336, 11.841171], [2.455609, 8.814471, 10.96722], [6.36939, 6.146675, 10.10794], [8.35659, 7.916902, 9.235922], [2.488431, 0.92457, 8.341494], [2.472576, 7.117645, 7.488167], [8.357427, 8.873439, 6.556889], [8.35815, 6.300716, 5.864087]]}, "relaxed_by_dft_angstrom": {"symbols": ["Pt", "Pt", "Pt", "Pt", "Pt", "Pt", "Pt", "Pt", "Pt", "Pt", "Pt", "Pt", "Pt", "Pt", "Pt", "Pt", "Pt", "Pt", "Pt", "Ta", "Pt", "Pt", "Pt", "Pt", "Pt", "Pt", "Pt", "Pt", "Pt", "Pt", "Pt", "Pt", "Pt", "Pt", "Pt", "Pt", "Pt", "Pt", "Pt", "Pt", "Pt", "Pt", "Pt", "Pt", "Pt", "Pt", "Pt", "Pt", "Pt", "Pt", "Pt", "Pt", "Pt", "Pt", "Pt", "Pt", "Pt", "Pt", "Pt", "Pt", "Pt", "Pt", "Pt", "Pt", "Pt", "Pt", "Pt", "Pt", "Pt", "Pt", "Pt", "Pt", "Pt", "Pt", "Pt", "Pt", "Pt", "Pt", "Pt", "Pt", "Pt", "Pt", "Pt", "Pt", "Pt", "Pt", "Pt", "Pt"], "cell": [[7.8796, 0.0, 0.0], [0.0, 8.809661, 0.0], [1.9699, 1.321449, 20.163874]], "positions": [[4.419223, 8.908011, 15.580078], [6.391316, 1.972521, 16.797101], [4.422036, 3.726455, 17.423076], [4.419799, 9.855871, 18.398657], [6.392604, 2.877896, 19.302299], [0.48092, 7.738579, 0.016381], [2.453731, 0.698714, 0.866949], [4.421152, 2.543621, 1.766097], [4.421115, 8.649337, 2.768714], [2.465705, 1.613186, 3.35791], [2.462926, 7.916343, 4.638399], [2.444683, 1.707825, 14.332753], [4.415599, 3.453629, 13.766222], [2.456203, 5.211215, 12.766828], [2.46032, 2.644784, 11.823383], [4.417262, 4.417793, 11.013388], [8.357296, 1.782891, 10.071804], [2.470661, 3.535665, 9.176794], [4.417586, 5.239726, 8.330156], [4.417462, 2.687005, 7.376515], [2.485284, 4.453418, 6.474095], [2.420921, 1.814283, 5.835515], [6.389077, 4.499974, 15.577625], [8.36439, 6.37971, 16.808053], [6.394898, 8.130075, 17.416406], [6.392379, 5.457637, 18.409167], [8.366649, 7.287696, 19.314631], [2.446501, 3.337368, 0.015801], [4.422292, 5.108912, 0.876766], [6.387188, 6.936303, 1.793545], [6.401272, 4.25716, 2.795006], [4.421095, 5.981325, 3.383784], [4.418794, 3.409988, 4.649762], [4.419001, 6.124441, 14.352866], [6.388879, 7.874039, 13.742562], [4.417396, 9.612343, 12.734801], [4.417353, 7.047288, 11.858159], [6.378648, 8.816873, 10.968864], [2.462192, 6.146355, 10.112562], [4.417463, 7.930688, 9.238873], [6.339441, 0.922415, 8.343502], [6.359645, 7.119297, 7.487264], [4.417417, 8.898112, 6.46624], [4.417489, 6.224416, 5.838014], [8.358445, 8.896108, 15.548688], [2.452545, 1.981662, 16.796899], [8.359906, 3.72412, 17.419789], [8.362993, 9.856101, 18.395878], [2.450247, 2.876252, 19.308908], [4.42232, 7.733692, 0.007608], [6.389017, 0.698637, 0.868786], [0.481864, 2.539227, 1.793128], [0.480772, 8.679484, 2.775794], [6.376824, 1.613952, 3.35854], [6.374844, 7.915935, 4.63869], [6.389917, 1.710505, 14.331165], [8.35954, 3.460145, 13.74197], [6.37869, 5.21066, 12.766151], [6.374216, 2.645064, 11.822649], [8.357033, 4.416395, 11.020969], [4.41721, 1.812482, 10.05289], [6.363998, 3.535503, 9.176628], [8.35709, 5.291896, 8.359471], [8.357248, 2.721786, 7.454693], [6.350058, 4.453143, 6.473841], [6.413768, 1.813525, 5.835776], [2.449139, 4.512417, 15.582578], [4.419411, 6.38216, 16.814334], [2.447051, 8.13521, 17.41285], [2.450916, 5.456828, 18.416447], [4.416204, 7.288845, 19.318456], [6.396688, 3.336751, 0.016104], [0.480982, 5.115565, 0.896303], [2.455486, 6.936855, 1.794105], [2.440741, 4.256609, 2.795238], [0.481772, 6.050438, 3.400858], [0.478761, 3.614868, 4.700492], [8.355528, 6.117101, 14.341829], [2.446489, 7.872276, 13.742166], [8.357066, 9.631566, 12.707337], [8.357193, 7.046022, 11.847058], [2.455725, 8.816794, 10.968863], [6.372619, 6.146489, 10.112525], [8.357291, 7.91902, 9.23843], [2.495337, 0.922433, 8.343537], [2.475628, 7.119436, 7.487304], [8.357514, 8.875942, 6.561136], [8.357321, 6.308411, 5.873032]]}}, {"cell": "Σ5(210) tilt boundary with one Ta", "site": "in place of one Pt, 0.2 Å from site 9, with like sites only 2.76 Å apart, 12 neighbours at 2.65–2.79 Å and the next at 3.94", "energy_from_the_grain_eV": 0.044, "k_mesh": [4, 4, 2], "energy_eV": -1100640.0316808186, "stress_GPa": [[4.6177, 0.0062, -0.0057], [0.0062, 2.8704, 0.8129], [-0.0057, 0.8129, -1.3947]], "total_site_moment_bohr_magnetons": 0.0, "start_made_by": "relaxation in the learned potential PET-OMat", "start_angstrom": {"symbols": ["Pt", "Pt", "Pt", "Pt", "Pt", "Pt", "Pt", "Pt", "Pt", "Pt", "Pt", "Pt", "Pt", "Pt", "Pt", "Pt", "Pt", "Pt", "Pt", "Pt", "Pt", "Pt", "Pt", "Pt", "Pt", "Pt", "Pt", "Pt", "Pt", "Pt", "Pt", "Pt", "Pt", "Pt", "Pt", "Pt", "Pt", "Pt", "Pt", "Pt", "Pt", "Pt", "Pt", "Pt", "Pt", "Pt", "Pt", "Pt", "Pt", "Pt", "Ta", "Pt", "Pt", "Pt", "Pt", "Pt", "Pt", "Pt", "Pt", "Pt", "Pt", "Pt", "Pt", "Pt", "Pt", "Pt", "Pt", "Pt", "Pt", "Pt", "Pt", "Pt", "Pt", "Pt", "Pt", "Pt", "Pt", "Pt", "Pt", "Pt", "Pt", "Pt", "Pt", "Pt", "Pt", "Pt", "Pt", "Pt"], "cell": [[7.8796, 0.0, 0.0], [0.0, 8.809661, 0.0], [1.9699, 1.321449, 20.163874]], "positions": [[4.417673, 9.010296, 15.634596], [6.35952, 2.124926, 16.798032], [4.419375, 3.924925, 17.377242], [4.418521, 10.015431, 18.439862], [6.416717, 3.029776, 19.330985], [0.45514, 7.929048, 0.039945], [2.449209, 0.869915, 0.886449], [4.443696, 2.683517, 1.749963], [4.462556, 8.901697, 2.761726], [2.448281, 1.83259, 3.370378], [2.449129, 7.781583, 4.665859], [2.434845, 1.625326, 14.351511], [4.417212, 3.360437, 13.753273], [2.450395, 5.111531, 12.734977], [2.449114, 2.523536, 11.844941], [4.419931, 4.271387, 10.989286], [8.366939, 1.62751, 10.105762], [2.450904, 3.388395, 9.20805], [4.426089, 5.147153, 8.358742], [4.423124, 2.554328, 7.438735], [2.451367, 4.270701, 6.466979], [2.451858, 1.606339, 5.834147], [6.407122, 4.541099, 15.553829], [8.35974, 6.512833, 16.789521], [6.405635, 8.295142, 17.451924], [6.397294, 5.598271, 18.395065], [8.35864, 7.462664, 19.299349], [2.449159, 3.490411, 0.004404], [4.429943, 5.273383, 0.881629], [6.38853, 7.151591, 1.767104], [6.387536, 4.489447, 2.793645], [4.423111, 6.251226, 3.38433], [4.403529, 3.473862, 4.598707], [4.419273, 6.017904, 14.351757], [6.372711, 7.777133, 13.76231], [4.417342, 9.512698, 12.756577], [4.417721, 6.929227, 11.849284], [6.386375, 8.677874, 10.998181], [2.45295, 6.030021, 10.099729], [4.417817, 7.793193, 9.216628], [6.389885, 0.742988, 8.386441], [6.390677, 6.971291, 7.455057], [4.403133, 8.662542, 6.463164], [4.444035, 5.996684, 5.848658], [8.355248, 8.897268, 15.551494], [2.478711, 2.128259, 16.79823], [8.357765, 3.869345, 17.408087], [8.358844, 10.067144, 18.437017], [2.421352, 3.029483, 19.331641], [4.4432, 7.928813, 0.040069], [6.388793, 0.863092, 0.888826], [0.45447, 2.684608, 1.749802], [0.435348, 8.901985, 2.760566], [6.388416, 1.907734, 3.403187], [6.389065, 7.86138, 4.623491], [6.401237, 1.627311, 14.349619], [8.359747, 3.3767, 13.747449], [6.386987, 5.109333, 12.735089], [6.389597, 2.520904, 11.842573], [8.358483, 4.273256, 10.985865], [4.412391, 1.627657, 10.10799], [6.389275, 3.383164, 9.209569], [8.354361, 5.147471, 8.35943], [8.358321, 2.555184, 7.438976], [6.390444, 4.24073, 6.449763], [6.391614, 1.544322, 5.869716], [2.42628, 4.54626, 15.556697], [4.418695, 6.556669, 16.78623], [2.431453, 8.297417, 17.45106], [2.440109, 5.598514, 18.39603], [4.419372, 7.413748, 19.309818], [6.388479, 3.470001, 0.017142], [0.46798, 5.273623, 0.881566], [2.44845, 7.122578, 1.778618], [2.449056, 4.495497, 2.7831], [0.472494, 6.250969, 3.384472], [0.495535, 3.4758, 4.598572], [8.356787, 6.045931, 14.33642], [2.464437, 7.775598, 13.767831], [8.35963, 9.507344, 12.738208], [8.36068, 6.926749, 11.836072], [2.45205, 8.676707, 10.993311], [6.386619, 6.030758, 10.103235], [8.362038, 7.792833, 9.215638], [2.450568, 0.746512, 8.352622], [2.450934, 6.949435, 7.451267], [8.377687, 8.662955, 6.462872], [8.339927, 5.996626, 5.849293]]}, "relaxed_by_dft_angstrom": {"symbols": ["Pt", "Pt", "Pt", "Pt", "Pt", "Pt", "Pt", "Pt", "Pt", "Pt", "Pt", "Pt", "Pt", "Pt", "Pt", "Pt", "Pt", "Pt", "Pt", "Pt", "Pt", "Pt", "Pt", "Pt", "Pt", "Pt", "Pt", "Pt", "Pt", "Pt", "Pt", "Pt", "Pt", "Pt", "Pt", "Pt", "Pt", "Pt", "Pt", "Pt", "Pt", "Pt", "Pt", "Pt", "Pt", "Pt", "Pt", "Pt", "Pt", "Pt", "Ta", "Pt", "Pt", "Pt", "Pt", "Pt", "Pt", "Pt", "Pt", "Pt", "Pt", "Pt", "Pt", "Pt", "Pt", "Pt", "Pt", "Pt", "Pt", "Pt", "Pt", "Pt", "Pt", "Pt", "Pt", "Pt", "Pt", "Pt", "Pt", "Pt", "Pt", "Pt", "Pt", "Pt", "Pt", "Pt", "Pt", "Pt"], "cell": [[7.8796, 0.0, 0.0], [0.0, 8.809661, 0.0], [1.9699, 1.321449, 20.163874]], "positions": [[4.419043, 9.012685, 15.636998], [6.384379, 2.112872, 16.798913], [4.420632, 3.896175, 17.368944], [4.418729, 10.009842, 18.428], [6.416429, 3.02235, 19.327015], [0.457708, 7.927465, 0.042485], [2.449112, 0.877017, 0.885312], [4.443178, 2.689173, 1.745251], [4.445579, 8.915315, 2.76139], [2.448309, 1.859411, 3.37886], [2.449457, 7.783147, 4.661792], [2.444051, 1.62742, 14.350287], [4.416979, 3.363147, 13.746396], [2.449992, 5.110857, 12.740618], [2.45127, 2.52417, 11.839669], [4.420785, 4.271698, 10.988159], [8.366494, 1.625218, 10.107677], [2.449746, 3.389273, 9.202781], [4.423218, 5.145175, 8.363971], [4.423148, 2.554152, 7.43235], [2.449624, 4.254511, 6.458031], [2.450965, 1.5881, 5.843032], [6.39732, 4.53268, 15.540628], [8.359871, 6.523346, 16.796916], [6.400656, 8.28425, 17.4598], [6.397536, 5.58787, 18.382899], [8.358566, 7.448837, 19.314523], [2.448901, 3.483312, -0.015158], [4.427478, 5.2765, 0.880413], [6.388523, 7.179384, 1.774085], [6.388107, 4.501907, 2.757747], [4.436365, 6.263338, 3.392929], [4.409195, 3.495031, 4.58074], [4.421642, 6.027137, 14.360228], [6.379255, 7.775103, 13.771114], [4.417076, 9.503464, 12.760165], [4.4174, 6.926975, 11.851072], [6.386317, 8.676257, 11.002572], [2.451499, 6.028731, 10.105959], [4.417711, 7.79163, 9.21894], [6.389507, 0.743591, 8.389321], [6.389881, 6.965514, 7.456553], [4.40822, 8.656295, 6.466534], [4.431086, 5.988971, 5.863381], [8.357652, 8.924415, 15.559544], [2.453556, 2.118508, 16.799535], [8.356792, 3.871789, 17.384576], [8.358693, 10.053401, 18.449297], [2.420808, 3.022458, 19.327361], [4.439845, 7.927424, 0.042257], [6.3885, 0.877075, 0.908623], [0.454395, 2.689202, 1.744903], [0.452097, 8.914746, 2.761362], [6.388812, 1.915902, 3.403771], [6.389703, 7.86656, 4.630718], [6.394213, 1.629423, 14.347072], [8.36125, 3.368381, 13.73681], [6.388453, 5.109387, 12.739543], [6.387447, 2.520166, 11.838827], [8.357798, 4.273232, 10.985658], [4.412547, 1.626223, 10.107878], [6.389918, 3.384205, 9.205431], [8.355905, 5.145617, 8.363388], [8.356748, 2.553116, 7.432349], [6.390096, 4.237885, 6.438755], [6.389482, 1.544149, 5.870007], [2.440007, 4.543761, 15.54724], [4.417791, 6.547889, 16.801625], [2.436527, 8.287393, 17.459058], [2.440051, 5.587459, 18.383807], [4.418468, 7.413359, 19.325202], [6.388284, 3.466585, -0.007792], [0.470128, 5.276527, 0.880154], [2.448696, 7.131763, 1.786972], [2.449568, 4.512355, 2.759565], [0.46086, 6.262455, 3.392889], [0.489331, 3.497786, 4.578896], [8.356531, 6.035543, 14.346721], [2.459541, 7.772624, 13.779681], [8.36099, 9.50525, 12.746197], [8.361058, 6.927821, 11.841649], [2.452362, 8.674745, 10.999914], [6.387621, 6.028627, 10.106637], [8.361866, 7.792553, 9.218138], [2.450256, 0.746825, 8.358797], [2.450156, 6.948383, 7.454804], [8.37171, 8.656907, 6.466435], [8.34923, 5.990326, 5.863707]]}}, {"cell": "clean Σ9(221) tilt boundary", "k_mesh": [4, 4, 2], "energy_eV": -1203525.8249037806, "stress_GPa": [[3.3946, -0.0, -0.0], [-0.0, 2.3259, 0.1208], [-0.0, 0.1208, -1.2792]], "total_site_moment_bohr_magnetons": 0.0, "start_made_by": "relaxation in the learned potential PET-OMat", "start_angstrom": {"symbols": ["Pt", "Pt", "Pt", "Pt", "Pt", "Pt", "Pt", "Pt", "Pt", "Pt", "Pt", "Pt", "Pt", "Pt", "Pt", "Pt", "Pt", "Pt", "Pt", "Pt", "Pt", "Pt", "Pt", "Pt", "Pt", "Pt", "Pt", "Pt", "Pt", "Pt", "Pt", "Pt", "Pt", "Pt", "Pt", "Pt", "Pt", "Pt", "Pt", "Pt", "Pt", "Pt", "Pt", "Pt", "Pt", "Pt", "Pt", "Pt", "Pt", "Pt", "Pt", "Pt", "Pt", "Pt", "Pt", "Pt", "Pt", "Pt", "Pt", "Pt", "Pt", "Pt", "Pt", "Pt", "Pt", "Pt", "Pt", "Pt", "Pt", "Pt", "Pt", "Pt", "Pt", "Pt", "Pt", "Pt", "Pt", "Pt", "Pt", "Pt", "Pt", "Pt", "Pt", "Pt", "Pt", "Pt", "Pt", "Pt", "Pt", "Pt", "Pt", "Pt", "Pt", "Pt", "Pt", "Pt"], "cell": [[8.357578, -0.0, -0.0], [-0.0, 8.357578, -0.0], [0.0, -0.835758, 21.700238]], "positions": [[0.687233, 4.968288, 16.364785], [2.080163, 0.817056, 17.518938], [0.687233, 3.093377, 18.173391], [2.080163, 5.440417, 18.677649], [0.687233, -0.65236, 19.332204], [2.080163, 1.646918, 20.132494], [0.687233, 4.044079, 20.742742], [2.080163, 6.387118, 21.317211], [0.687233, 1.113119, 0.409642], [2.080163, 3.456158, 0.984111], [0.687233, 5.853319, 1.594359], [2.080163, 8.152597, 2.394649], [0.687233, 2.059821, 3.049204], [2.080163, 4.40686, 3.553462], [0.687233, 6.683182, 4.207915], [2.080163, 2.531949, 5.362068], [2.080163, 7.262632, 15.732146], [0.687233, 1.244306, 15.19602], [2.080163, 3.504013, 14.542173], [0.687233, 5.818249, 13.769785], [2.080163, -0.184557, 13.14174], [0.687233, 2.145994, 12.554243], [2.080163, 4.441418, 11.825982], [0.687233, 6.758152, 11.163267], [2.080163, 0.742085, 10.563586], [0.687233, 3.058819, 9.900871], [2.080163, 5.354244, 9.17261], [0.687233, 7.684794, 8.585113], [2.080163, 1.681988, 7.957068], [0.687233, 3.996224, 7.18468], [2.080163, 6.255931, 6.530833], [0.687233, 0.237605, 5.994707], [3.473093, 4.968288, 16.364785], [4.866022, 0.817056, 17.518938], [3.473093, 3.093377, 18.173391], [4.866022, 5.440417, 18.677649], [3.473093, -0.65236, 19.332204], [4.866022, 1.646918, 20.132494], [3.473093, 4.044079, 20.742742], [4.866022, 6.387118, 21.317211], [3.473093, 1.113119, 0.409642], [4.866022, 3.456158, 0.984111], [3.473093, 5.853319, 1.594359], [4.866022, 8.152597, 2.394649], [3.473093, 2.059821, 3.049204], [4.866022, 4.40686, 3.553462], [3.473093, 6.683182, 4.207915], [4.866022, 2.531949, 5.362068], [4.866022, 7.262632, 15.732146], [3.473093, 1.244306, 15.19602], [4.866022, 3.504013, 14.542173], [3.473093, 5.818249, 13.769785], [4.866022, -0.184557, 13.14174], [3.473093, 2.145994, 12.554243], [4.866022, 4.441418, 11.825982], [3.473093, 6.758152, 11.163267], [4.866022, 0.742085, 10.563586], [3.473093, 3.058819, 9.900871], [4.866022, 5.354244, 9.17261], [3.473093, 7.684794, 8.585113], [4.866022, 1.681988, 7.957068], [3.473093, 3.996224, 7.18468], [4.866022, 6.255931, 6.530833], [3.473093, 0.237605, 5.994707], [6.258952, 4.968288, 16.364785], [7.651882, 0.817056, 17.518938], [6.258952, 3.093377, 18.173391], [7.651882, 5.440417, 18.677649], [6.258952, -0.65236, 19.332204], [7.651882, 1.646918, 20.132494], [6.258952, 4.044079, 20.742742], [7.651882, 6.387118, 21.317211], [6.258952, 1.113119, 0.409642], [7.651882, 3.456158, 0.984111], [6.258952, 5.853319, 1.594359], [7.651882, 8.152597, 2.394649], [6.258952, 2.059821, 3.049204], [7.651882, 4.40686, 3.553462], [6.258952, 6.683182, 4.207915], [7.651882, 2.531949, 5.362068], [7.651882, 7.262632, 15.732146], [6.258952, 1.244306, 15.19602], [7.651882, 3.504013, 14.542173], [6.258952, 5.818249, 13.769785], [7.651882, -0.184557, 13.14174], [6.258952, 2.145994, 12.554243], [7.651882, 4.441418, 11.825982], [6.258952, 6.758152, 11.163267], [7.651882, 0.742085, 10.563586], [6.258952, 3.058819, 9.900871], [7.651882, 5.354244, 9.17261], [6.258952, 7.684794, 8.585113], [7.651882, 1.681988, 7.957068], [6.258952, 3.996224, 7.18468], [7.651882, 6.255931, 6.530833], [6.258952, 0.237605, 5.994707]]}, "relaxed_by_dft_angstrom": {"symbols": ["Pt", "Pt", "Pt", "Pt", "Pt", "Pt", "Pt", "Pt", "Pt", "Pt", "Pt", "Pt", "Pt", "Pt", "Pt", "Pt", "Pt", "Pt", "Pt", "Pt", "Pt", "Pt", "Pt", "Pt", "Pt", "Pt", "Pt", "Pt", "Pt", "Pt", "Pt", "Pt", "Pt", "Pt", "Pt", "Pt", "Pt", "Pt", "Pt", "Pt", "Pt", "Pt", "Pt", "Pt", "Pt", "Pt", "Pt", "Pt", "Pt", "Pt", "Pt", "Pt", "Pt", "Pt", "Pt", "Pt", "Pt", "Pt", "Pt", "Pt", "Pt", "Pt", "Pt", "Pt", "Pt", "Pt", "Pt", "Pt", "Pt", "Pt", "Pt", "Pt", "Pt", "Pt", "Pt", "Pt", "Pt", "Pt", "Pt", "Pt", "Pt", "Pt", "Pt", "Pt", "Pt", "Pt", "Pt", "Pt", "Pt", "Pt", "Pt", "Pt", "Pt", "Pt", "Pt", "Pt"], "cell": [[8.357578, 0.0, 0.0], [0.0, 8.357578, 0.0], [0.0, -0.835758, 21.700238]], "positions": [[0.687233, 4.967512, 16.358728], [2.080163, 0.787674, 17.532526], [0.687233, 3.085748, 18.166855], [2.080163, 5.41784, 18.670108], [0.687233, -0.672473, 19.336219], [2.080163, 1.645806, 20.129926], [0.687233, 4.046754, 20.746951], [2.080163, 6.384783, 21.322869], [0.687233, 1.115454, 0.403984], [2.080163, 3.453483, 0.979902], [0.687233, 5.854431, 1.596927], [2.080163, 8.172711, 2.390634], [0.687233, 2.082397, 3.056745], [2.080163, 4.414489, 3.559998], [0.687233, 6.712563, 4.194327], [2.080163, 2.532725, 5.368125], [2.080163, 7.266, 15.711458], [0.687233, 1.245569, 15.215263], [2.080163, 3.506523, 14.548405], [0.687233, 5.819234, 13.757438], [2.080163, -0.182701, 13.127717], [0.687233, 2.153963, 12.572871], [2.080163, 4.440197, 11.824924], [0.687233, 6.74884, 11.146258], [2.080163, 0.751398, 10.580595], [0.687233, 3.06004, 9.901929], [2.080163, 5.346274, 9.153982], [0.687233, 7.682938, 8.599136], [2.080163, 1.681003, 7.969415], [0.687233, 3.993714, 7.178448], [2.080163, 6.254669, 6.51159], [0.687233, 0.234237, 6.015395], [3.473093, 4.967512, 16.358728], [4.866022, 0.787674, 17.532526], [3.473093, 3.085748, 18.166855], [4.866022, 5.41784, 18.670108], [3.473093, -0.672473, 19.336219], [4.866022, 1.645806, 20.129926], [3.473093, 4.046754, 20.746951], [4.866022, 6.384783, 21.322869], [3.473093, 1.115454, 0.403984], [4.866022, 3.453483, 0.979902], [3.473093, 5.854431, 1.596927], [4.866022, 8.172711, 2.390634], [3.473093, 2.082397, 3.056745], [4.866022, 4.414489, 3.559998], [3.473093, 6.712563, 4.194327], [4.866022, 2.532725, 5.368125], [4.866022, 7.266, 15.711458], [3.473093, 1.245569, 15.215263], [4.866022, 3.506523, 14.548405], [3.473093, 5.819234, 13.757438], [4.866022, -0.182701, 13.127717], [3.473093, 2.153963, 12.572871], [4.866022, 4.440197, 11.824924], [3.473093, 6.74884, 11.146258], [4.866022, 0.751398, 10.580595], [3.473093, 3.06004, 9.901929], [4.866022, 5.346274, 9.153982], [3.473093, 7.682938, 8.599136], [4.866022, 1.681003, 7.969415], [3.473093, 3.993714, 7.178448], [4.866022, 6.254669, 6.51159], [3.473093, 0.234237, 6.015395], [6.258952, 4.967512, 16.358728], [7.651882, 0.787674, 17.532526], [6.258952, 3.085748, 18.166855], [7.651882, 5.41784, 18.670108], [6.258952, -0.672473, 19.336219], [7.651882, 1.645806, 20.129926], [6.258952, 4.046754, 20.746951], [7.651882, 6.384783, 21.322869], [6.258952, 1.115454, 0.403984], [7.651882, 3.453483, 0.979902], [6.258952, 5.854431, 1.596927], [7.651882, 8.172711, 2.390634], [6.258952, 2.082397, 3.056745], [7.651882, 4.414489, 3.559998], [6.258952, 6.712563, 4.194327], [7.651882, 2.532725, 5.368125], [7.651882, 7.266, 15.711458], [6.258952, 1.245569, 15.215263], [7.651882, 3.506523, 14.548405], [6.258952, 5.819234, 13.757438], [7.651882, -0.182701, 13.127717], [6.258952, 2.153963, 12.572871], [7.651882, 4.440197, 11.824924], [6.258952, 6.74884, 11.146258], [7.651882, 0.751398, 10.580595], [6.258952, 3.06004, 9.901929], [7.651882, 5.346274, 9.153982], [6.258952, 7.682938, 8.599136], [7.651882, 1.681003, 7.969415], [6.258952, 3.993714, 7.178448], [7.651882, 6.254669, 6.51159], [6.258952, 0.234237, 6.015395]]}}, {"cell": "Σ9(221) tilt boundary with one Ta", "site": "in place of one Pt, 0.1 Å from site 8, with like sites only 2.78 Å apart, 12 neighbours at 2.68–2.81 Å and the next at 3.90", "energy_from_the_grain_eV": -0.187, "k_mesh": [4, 4, 2], "energy_eV": -1200937.2543175665, "stress_GPa": [[3.2174, -0.0, -0.0], [-0.0, 1.933, 0.0237], [-0.0, 0.0237, -1.4488]], "total_site_moment_bohr_magnetons": 0.0, "start_made_by": "relaxation in the learned potential PET-OMat", "start_angstrom": {"symbols": ["Pt", "Pt", "Pt", "Pt", "Pt", "Pt", "Pt", "Pt", "Pt", "Pt", "Pt", "Pt", "Pt", "Pt", "Pt", "Pt", "Pt", "Pt", "Pt", "Pt", "Pt", "Pt", "Pt", "Pt", "Pt", "Pt", "Pt", "Pt", "Pt", "Pt", "Pt", "Pt", "Pt", "Pt", "Pt", "Pt", "Pt", "Pt", "Pt", "Pt", "Pt", "Pt", "Pt", "Pt", "Pt", "Pt", "Pt", "Pt", "Pt", "Pt", "Pt", "Pt", "Pt", "Pt", "Pt", "Pt", "Pt", "Pt", "Pt", "Pt", "Pt", "Pt", "Pt", "Pt", "Pt", "Pt", "Pt", "Pt", "Pt", "Pt", "Ta", "Pt", "Pt", "Pt", "Pt", "Pt", "Pt", "Pt", "Pt", "Pt", "Pt", "Pt", "Pt", "Pt", "Pt", "Pt", "Pt", "Pt", "Pt", "Pt", "Pt", "Pt", "Pt", "Pt", "Pt", "Pt"], "cell": [[8.357578, 0.0, 0.0], [0.0, 8.357578, 0.0], [0.0, -0.835758, 21.700238]], "positions": [[0.690411, 4.966836, 16.350379], [2.081107, 0.767609, 17.543465], [0.685218, 3.078459, 18.144766], [2.081107, 5.378115, 18.681341], [0.706208, -0.676565, 19.375099], [2.081107, 1.677323, 20.133942], [0.633195, 4.057671, 20.724278], [2.081107, 6.382348, 21.343299], [0.695931, 1.166749, 0.423101], [2.081107, 3.515856, 0.981059], [0.692247, 5.861193, 1.60628], [2.081107, 8.167335, 2.393599], [0.693136, 2.052312, 3.072998], [2.081107, 4.41381, 3.568092], [0.682796, 6.714453, 4.208563], [2.081107, 2.555484, 5.380192], [2.081107, 7.25907, 15.717105], [0.68542, 1.238877, 15.226599], [2.081107, 3.489535, 14.53966], [0.688673, 5.814649, 13.759622], [2.081107, -0.183956, 13.13546], [0.686741, 2.147697, 12.575169], [2.081107, 4.435671, 11.827483], [0.688137, 6.748737, 11.154458], [2.081107, 0.75128, 10.584413], [0.688108, 3.060936, 9.904929], [2.081107, 5.350454, 9.162429], [0.688585, 7.689101, 8.6061], [2.081107, 1.686322, 7.97211], [0.686045, 4.001928, 7.185362], [2.081107, 6.264346, 6.520498], [0.68902, 0.246631, 6.017106], [3.471804, 4.966836, 16.350379], [4.853829, 0.770536, 17.551642], [3.476996, 3.078459, 18.144766], [4.883715, 5.448972, 18.687426], [3.456007, -0.676565, 19.375099], [4.882377, 1.687435, 20.138405], [3.529019, 4.057671, 20.724278], [4.88852, 6.355575, 21.319093], [3.466283, 1.166749, 0.423101], [4.88695, 3.507463, 0.953357], [3.469968, 5.861193, 1.60628], [4.871603, 8.154514, 2.382801], [3.469078, 2.052312, 3.072998], [4.864865, 4.41825, 3.551014], [3.479418, 6.714453, 4.208563], [4.872369, 2.543559, 5.364194], [4.865162, 7.262602, 15.722459], [3.476794, 1.238877, 15.226599], [4.868305, 3.497594, 14.552751], [3.473541, 5.814649, 13.759622], [4.866962, -0.185226, 13.136531], [3.475473, 2.147697, 12.575169], [4.866879, 4.436043, 11.830873], [3.474078, 6.748737, 11.154458], [4.86632, 0.753579, 10.588279], [3.474106, 3.060936, 9.904929], [4.867266, 5.348493, 9.163911], [3.473629, 7.689101, 8.6061], [4.865957, 1.689546, 7.972632], [3.476169, 4.001928, 7.185362], [4.86532, 6.26948, 6.533972], [3.473195, 0.246631, 6.017106], [6.259896, 4.977727, 16.346965], [7.665963, 0.770536, 17.551642], [6.259896, 3.104873, 18.175693], [7.636077, 5.448972, 18.687426], [6.259896, -0.634707, 19.366591], [7.637415, 1.687435, 20.138405], [6.259896, 4.045891, 20.703902], [7.631272, 6.355575, 21.319093], [6.259896, 1.121557, 0.407425], [7.632842, 3.507463, 0.953357], [6.259896, 5.849108, 1.576917], [7.648189, 8.154514, 2.382801], [6.259896, 2.083345, 3.031716], [7.654927, 4.41825, 3.551014], [6.259896, 6.714254, 4.238426], [7.647423, 2.543559, 5.364194], [7.65463, 7.262602, 15.722459], [6.259896, 1.234759, 15.230561], [7.651487, 3.497594, 14.552751], [6.259896, 5.818107, 13.757856], [7.65283, -0.185226, 13.136531], [6.259896, 2.149608, 12.580809], [7.652913, 4.436043, 11.830873], [6.259896, 6.749311, 11.154554], [7.653473, 0.753579, 10.588279], [6.259896, 3.060742, 9.906999], [7.652526, 5.348493, 9.163911], [6.259896, 7.691326, 8.614263], [7.653835, 1.689546, 7.972632], [6.259896, 4.000903, 7.180968], [7.654473, 6.26948, 6.533972], [6.259896, 0.251881, 6.031637]]}, "relaxed_by_dft_angstrom": {"symbols": ["Pt", "Pt", "Pt", "Pt", "Pt", "Pt", "Pt", "Pt", "Pt", "Pt", "Pt", "Pt", "Pt", "Pt", "Pt", "Pt", "Pt", "Pt", "Pt", "Pt", "Pt", "Pt", "Pt", "Pt", "Pt", "Pt", "Pt", "Pt", "Pt", "Pt", "Pt", "Pt", "Pt", "Pt", "Pt", "Pt", "Pt", "Pt", "Pt", "Pt", "Pt", "Pt", "Pt", "Pt", "Pt", "Pt", "Pt", "Pt", "Pt", "Pt", "Pt", "Pt", "Pt", "Pt", "Pt", "Pt", "Pt", "Pt", "Pt", "Pt", "Pt", "Pt", "Pt", "Pt", "Pt", "Pt", "Pt", "Pt", "Pt", "Pt", "Ta", "Pt", "Pt", "Pt", "Pt", "Pt", "Pt", "Pt", "Pt", "Pt", "Pt", "Pt", "Pt", "Pt", "Pt", "Pt", "Pt", "Pt", "Pt", "Pt", "Pt", "Pt", "Pt", "Pt", "Pt", "Pt"], "cell": [[8.357578, 0.0, 0.0], [0.0, 8.357578, 0.0], [0.0, -0.835758, 21.700238]], "positions": [[0.685579, 4.960727, 16.357221], [2.081107, 0.77532, 17.532714], [0.696804, 3.076202, 18.15027], [2.081107, 5.386528, 18.688111], [0.700999, -0.66836, 19.362424], [2.081107, 1.662233, 20.137726], [0.64153, 4.052023, 20.732701], [2.081107, 6.389089, 21.337159], [0.694345, 1.160141, 0.427284], [2.081107, 3.515785, 0.984353], [0.696867, 5.872782, 1.611069], [2.081107, 8.162125, 2.398883], [0.691831, 2.044045, 3.069969], [2.081107, 4.411681, 3.563618], [0.681851, 6.710344, 4.216955], [2.081107, 2.554338, 5.375935], [2.081107, 7.251882, 15.719493], [0.687625, 1.235722, 15.216813], [2.081107, 3.492045, 14.543717], [0.687683, 5.812215, 13.76305], [2.081107, -0.185413, 13.135535], [0.686698, 2.148234, 12.57218], [2.081107, 4.436259, 11.829082], [0.687768, 6.750343, 11.156819], [2.081107, 0.750937, 10.581279], [0.687738, 3.061886, 9.903719], [2.081107, 5.351068, 9.166554], [0.688765, 7.690372, 8.605347], [2.081107, 1.690057, 7.970425], [0.686924, 4.004619, 7.182825], [2.081107, 6.268691, 6.52684], [0.688357, 0.251192, 6.016392], [3.476635, 4.960727, 16.357221], [4.855417, 0.792534, 17.537763], [3.46541, 3.076202, 18.15027], [4.874083, 5.446559, 18.699484], [3.461215, -0.66836, 19.362424], [4.88291, 1.679164, 20.142152], [3.520684, 4.052023, 20.732701], [4.88875, 6.353081, 21.311842], [3.467869, 1.160141, 0.427284], [4.885536, 3.509254, 0.95717], [3.465347, 5.872782, 1.611069], [4.871646, 8.148486, 2.381514], [3.470383, 2.044045, 3.069969], [4.858885, 4.415887, 3.544386], [3.480363, 6.710344, 4.216955], [4.872087, 2.546988, 5.362558], [4.862861, 7.263447, 15.722844], [3.474589, 1.235722, 15.216813], [4.870831, 3.498265, 14.557896], [3.474531, 5.812215, 13.76305], [4.866975, -0.185352, 13.136073], [3.475516, 2.148234, 12.57218], [4.866795, 4.436438, 11.83151], [3.474446, 6.750343, 11.156819], [4.867411, 0.753471, 10.583615], [3.474476, 3.061886, 9.903719], [4.866987, 5.351031, 9.165479], [3.473449, 7.690372, 8.605347], [4.866995, 1.692375, 7.968745], [3.47529, 4.004619, 7.182825], [4.864025, 6.27201, 6.537389], [3.473857, 0.251192, 6.016392], [6.259896, 4.99178, 16.365846], [7.664375, 0.792534, 17.537763], [6.259896, 3.10347, 18.181957], [7.645709, 5.446559, 18.699484], [6.259896, -0.630487, 19.349898], [7.636883, 1.679164, 20.142152], [6.259896, 4.029433, 20.697926], [7.631042, 6.353081, 21.311842], [6.259896, 1.110359, 0.411997], [7.634256, 3.509254, 0.95717], [6.259896, 5.848707, 1.574036], [7.648147, 8.148486, 2.381514], [6.259896, 2.075685, 3.034455], [7.660907, 4.415887, 3.544386], [6.259896, 6.703076, 4.238664], [7.647705, 2.546988, 5.362558], [7.656932, 7.263447, 15.722844], [6.259896, 1.236099, 15.224074], [7.648961, 3.498265, 14.557896], [6.259896, 5.815347, 13.763386], [7.652817, -0.185352, 13.136073], [6.259896, 2.150535, 12.578617], [7.652998, 4.436438, 11.83151], [6.259896, 6.750575, 11.157304], [7.652381, 0.753471, 10.583615], [6.259896, 3.063097, 9.905129], [7.652805, 5.351031, 9.165479], [6.259896, 7.692854, 8.609606], [7.652797, 1.692375, 7.968745], [6.259896, 4.006541, 7.179488], [7.655767, 6.27201, 6.537389], [6.259896, 0.253499, 6.023]]}}, {"cell": "Σ9(221) tilt boundary with one Ta", "site": "in place of one Pt, 0.0 Å from site 5, with like sites only 2.76 Å apart, 12 neighbours at 2.73–2.85 Å and the next at 3.84", "energy_from_the_grain_eV": -0.057, "k_mesh": [4, 4, 2], "energy_eV": -1200937.124680686, "stress_GPa": [[3.0703, -0.0, -0.0], [-0.0, 1.7626, 0.2018], [-0.0, 0.2018, -1.2711]], "total_site_moment_bohr_magnetons": 0.0, "start_made_by": "relaxation in the learned potential PET-OMat", "start_angstrom": {"symbols": ["Pt", "Pt", "Pt", "Pt", "Pt", "Pt", "Pt", "Pt", "Pt", "Pt", "Pt", "Pt", "Pt", "Pt", "Pt", "Pt", "Pt", "Pt", "Pt", "Pt", "Pt", "Pt", "Pt", "Pt", "Pt", "Pt", "Pt", "Pt", "Pt", "Pt", "Pt", "Pt", "Pt", "Pt", "Pt", "Pt", "Pt", "Pt", "Pt", "Pt", "Ta", "Pt", "Pt", "Pt", "Pt", "Pt", "Pt", "Pt", "Pt", "Pt", "Pt", "Pt", "Pt", "Pt", "Pt", "Pt", "Pt", "Pt", "Pt", "Pt", "Pt", "Pt", "Pt", "Pt", "Pt", "Pt", "Pt", "Pt", "Pt", "Pt", "Pt", "Pt", "Pt", "Pt", "Pt", "Pt", "Pt", "Pt", "Pt", "Pt", "Pt", "Pt", "Pt", "Pt", "Pt", "Pt", "Pt", "Pt", "Pt", "Pt", "Pt", "Pt", "Pt", "Pt", "Pt", "Pt"], "cell": [[8.357578, 0.0, 0.0], [0.0, 8.357578, 0.0], [0.0, -0.835758, 21.700238]], "positions": [[0.69511, 5.00335, 16.365785], [2.083754, 0.799558, 17.544536], [0.664161, 3.082545, 18.136011], [2.074856, 5.396316, 18.701349], [0.687207, -0.692996, 19.33757], [2.096889, 1.636493, 20.137802], [0.678828, 3.994538, 20.755122], [2.090717, 6.392518, 21.35265], [0.73271, 1.103638, 0.39849], [2.097329, 3.411181, 0.975085], [0.681213, 5.86654, 1.601864], [2.09733, 8.188605, 2.364807], [0.685814, 2.073329, 3.069099], [2.077823, 4.410378, 3.561212], [0.673184, 6.653694, 4.223491], [2.077499, 2.528495, 5.375691], [2.082927, 7.287267, 15.717107], [0.687494, 1.266984, 15.221824], [2.082867, 3.524625, 14.556375], [0.689753, 5.834833, 13.759507], [2.08113, -0.166658, 13.133145], [0.688872, 2.169357, 12.580063], [2.081834, 4.452134, 11.829687], [0.689147, 6.763586, 11.155176], [2.08149, 0.76571, 10.584378], [0.688986, 3.071181, 9.907171], [2.082562, 5.359149, 9.161448], [0.692263, 7.703419, 8.607727], [2.081217, 1.691922, 7.969859], [0.68756, 4.013963, 7.19102], [2.085757, 6.269747, 6.521035], [0.688916, 0.239342, 5.999617], [3.474037, 4.997752, 16.371596], [4.864319, 0.799558, 17.544536], [3.474037, 3.091453, 18.165947], [4.873218, 5.396316, 18.701349], [3.474037, -0.665224, 19.388976], [4.851185, 1.636493, 20.137802], [3.474037, 4.051726, 20.752608], [4.857356, 6.392518, 21.35265], [3.474037, 1.113333, 0.370372], [4.850744, 3.411181, 0.975085], [3.474037, 5.825191, 1.606668], [4.850743, 8.188605, 2.364807], [3.474037, 2.118086, 3.007944], [4.870251, 4.410378, 3.561212], [3.474037, 6.721875, 4.185932], [4.870574, 2.528495, 5.375691], [4.865147, 7.287267, 15.717107], [3.474037, 1.262387, 15.222842], [4.865206, 3.524625, 14.556375], [3.474037, 5.83422, 13.762288], [4.866943, -0.166658, 13.133145], [3.474037, 2.168062, 12.578073], [4.866239, 4.452134, 11.829687], [3.474037, 6.763025, 11.152572], [4.866584, 0.76571, 10.584378], [3.474037, 3.07247, 9.903839], [4.865512, 5.359149, 9.161448], [3.474037, 7.695443, 8.602981], [4.866857, 1.691922, 7.969859], [3.474037, 4.002497, 7.176558], [4.862316, 6.269747, 6.521035], [3.474037, 0.243409, 6.008536], [6.252963, 5.00335, 16.365785], [7.652826, 0.779537, 17.532871], [6.283912, 3.082545, 18.136011], [7.652826, 5.394869, 18.69166], [6.260867, -0.692996, 19.33757], [7.652826, 1.598019, 20.122736], [6.269246, 3.994538, 20.755122], [7.652826, 6.372269, 21.333398], [6.215364, 1.103638, 0.39849], [7.652826, 3.41766, 0.976447], [6.26686, 5.86654, 1.601864], [7.652826, 8.183073, 2.407991], [6.262259, 2.073329, 3.069099], [7.652826, 4.398299, 3.54236], [6.274889, 6.653694, 4.223491], [7.652826, 2.548359, 5.384512], [7.652826, 7.280445, 15.703945], [6.26058, 1.266984, 15.221824], [7.652826, 3.529218, 14.557685], [6.25832, 5.834833, 13.759507], [7.652826, -0.164468, 13.130492], [6.259201, 2.169357, 12.580063], [7.652826, 4.45209, 11.831366], [6.258926, 6.763586, 11.155176], [7.652826, 0.7672, 10.586845], [6.259088, 3.071181, 9.907171], [7.652826, 5.361318, 9.174227], [6.255811, 7.703419, 8.607727], [7.652826, 1.692882, 7.970987], [6.260514, 4.013963, 7.19102], [7.652826, 6.28948, 6.561062], [6.259157, 0.239342, 5.999617]]}, "relaxed_by_dft_angstrom": {"symbols": ["Pt", "Pt", "Pt", "Pt", "Pt", "Pt", "Pt", "Pt", "Pt", "Pt", "Pt", "Pt", "Pt", "Pt", "Pt", "Pt", "Pt", "Pt", "Pt", "Pt", "Pt", "Pt", "Pt", "Pt", "Pt", "Pt", "Pt", "Pt", "Pt", "Pt", "Pt", "Pt", "Pt", "Pt", "Pt", "Pt", "Pt", "Pt", "Pt", "Pt", "Ta", "Pt", "Pt", "Pt", "Pt", "Pt", "Pt", "Pt", "Pt", "Pt", "Pt", "Pt", "Pt", "Pt", "Pt", "Pt", "Pt", "Pt", "Pt", "Pt", "Pt", "Pt", "Pt", "Pt", "Pt", "Pt", "Pt", "Pt", "Pt", "Pt", "Pt", "Pt", "Pt", "Pt", "Pt", "Pt", "Pt", "Pt", "Pt", "Pt", "Pt", "Pt", "Pt", "Pt", "Pt", "Pt", "Pt", "Pt", "Pt", "Pt", "Pt", "Pt", "Pt", "Pt", "Pt", "Pt"], "cell": [[8.357578, 0.0, 0.0], [0.0, 8.357578, 0.0], [0.0, -0.835758, 21.700238]], "positions": [[0.695868, 4.999339, 16.368163], [2.081973, 0.802205, 17.541006], [0.668565, 3.086207, 18.144253], [2.075167, 5.406501, 18.706022], [0.680779, -0.690491, 19.330164], [2.098037, 1.632288, 20.13914], [0.681917, 3.992888, 20.756059], [2.087805, 6.397279, 21.353065], [0.725718, 1.104371, 0.404973], [2.095672, 3.414632, 0.974642], [0.682486, 5.860996, 1.597899], [2.095603, 8.187091, 2.371906], [0.680753, 2.070196, 3.070192], [2.073402, 4.406973, 3.556273], [0.676323, 6.654064, 4.221778], [2.082449, 2.525972, 5.370859], [2.08446, 7.284764, 15.718178], [0.688518, 1.264166, 15.220243], [2.082213, 3.522968, 14.556966], [0.690079, 5.833827, 13.763329], [2.081441, -0.166244, 13.133606], [0.689367, 2.168876, 12.57623], [2.081301, 4.452838, 11.830897], [0.688608, 6.76593, 11.158809], [2.082081, 0.765908, 10.579333], [0.688863, 3.073159, 9.904903], [2.081143, 5.362045, 9.163294], [0.692116, 7.703569, 8.605586], [2.082489, 1.69433, 7.968176], [0.688096, 4.011123, 7.187869], [2.083562, 6.267338, 6.521446], [0.688799, 0.238345, 5.997149], [3.474037, 4.99141, 16.375336], [4.8661, 0.802205, 17.541006], [3.474037, 3.09431, 18.175261], [4.872907, 5.406501, 18.706022], [3.474037, -0.655631, 19.390148], [4.850036, 1.632288, 20.13914], [3.474037, 4.058948, 20.756275], [4.860269, 6.397279, 21.353065], [3.474037, 1.112799, 0.384622], [4.852402, 3.414632, 0.974642], [3.474037, 5.830639, 1.607282], [4.85247, 8.187091, 2.371906], [3.474037, 2.12395, 3.000364], [4.874671, 4.406973, 3.556273], [3.474037, 6.704832, 4.191764], [4.865625, 2.525972, 5.370859], [4.863614, 7.284764, 15.718178], [3.474037, 1.261912, 15.221409], [4.865861, 3.522968, 14.556966], [3.474037, 5.832936, 13.764987], [4.866632, -0.166244, 13.133606], [3.474037, 2.167274, 12.576186], [4.866773, 4.452838, 11.830897], [3.474037, 6.764644, 11.154188], [4.865992, 0.765908, 10.579333], [3.474037, 3.075982, 9.903575], [4.866931, 5.362045, 9.163294], [3.474037, 7.69611, 8.598405], [4.865585, 1.69433, 7.968176], [3.474037, 4.006284, 7.177867], [4.864511, 6.267338, 6.521446], [3.474037, 0.240689, 6.006247], [6.252205, 4.999339, 16.368163], [7.652826, 0.783763, 17.52468], [6.279509, 3.086207, 18.144253], [7.652826, 5.399903, 18.688018], [6.267294, -0.690491, 19.330164], [7.652826, 1.592502, 20.120159], [6.266157, 3.992888, 20.756059], [7.652826, 6.369592, 21.327954], [6.222356, 1.104371, 0.404973], [7.652826, 3.420071, 0.974378], [6.265588, 5.860996, 1.597899], [7.652826, 8.172892, 2.412338], [6.267321, 2.070196, 3.070192], [7.652826, 4.399032, 3.540713], [6.27175, 6.654064, 4.221778], [7.652826, 2.551159, 5.380853], [7.652826, 7.27661, 15.706095], [6.259555, 1.264166, 15.220243], [7.652826, 3.525076, 14.558318], [6.257995, 5.833827, 13.763329], [7.652826, -0.163232, 13.132272], [6.258707, 2.168876, 12.57623], [7.652826, 4.452129, 11.832176], [6.259465, 6.76593, 11.158809], [7.652826, 0.768308, 10.582886], [6.259211, 3.073159, 9.904903], [7.652826, 5.363798, 9.175721], [6.255958, 7.703569, 8.605586], [7.652826, 1.691722, 7.967971], [6.259978, 4.011123, 7.187869], [7.652826, 6.288127, 6.564458], [6.259275, 0.238345, 5.997149]]}}, {"cell": "Σ9(221) tilt boundary with one Ta", "site": "in place of one Pt, 0.0 Å from site 2, with like sites only 2.79 Å apart, 11 neighbours at 2.71–2.76 Å and the next at 3.55", "energy_from_the_grain_eV": 0.032, "k_mesh": [4, 4, 2], "energy_eV": -1200937.0349873763, "stress_GPa": [[3.1901, -0.0, -0.0], [-0.0, 1.8581, 0.159], [-0.0, 0.159, -1.2654]], "total_site_moment_bohr_magnetons": 0.0, "start_made_by": "relaxation in the learned potential PET-OMat", "start_angstrom": {"symbols": ["Pt", "Pt", "Pt", "Pt", "Pt", "Pt", "Pt", "Pt", "Pt", "Pt", "Pt", "Pt", "Pt", "Pt", "Pt", "Pt", "Pt", "Pt", "Pt", "Pt", "Pt", "Pt", "Pt", "Pt", "Pt", "Pt", "Pt", "Pt", "Pt", "Pt", "Pt", "Pt", "Pt", "Pt", "Pt", "Pt", "Pt", "Pt", "Pt", "Pt", "Pt", "Pt", "Pt", "Pt", "Ta", "Pt", "Pt", "Pt", "Pt", "Pt", "Pt", "Pt", "Pt", "Pt", "Pt", "Pt", "Pt", "Pt", "Pt", "Pt", "Pt", "Pt", "Pt", "Pt", "Pt", "Pt", "Pt", "Pt", "Pt", "Pt", "Pt", "Pt", "Pt", "Pt", "Pt", "Pt", "Pt", "Pt", "Pt", "Pt", "Pt", "Pt", "Pt", "Pt", "Pt", "Pt", "Pt", "Pt", "Pt", "Pt", "Pt", "Pt", "Pt", "Pt", "Pt", "Pt"], "cell": [[8.357578, 0.0, 0.0], [0.0, 8.357578, 0.0], [0.0, -0.835758, 21.700238]], "positions": [[0.695882, 4.966679, 16.352841], [2.082818, 0.799622, 17.538723], [0.683825, 3.09928, 18.168131], [2.080456, 5.422842, 18.68057], [0.694957, -0.659636, 19.346122], [2.082257, 1.663009, 20.146408], [0.679334, 4.046882, 20.738825], [2.0792, 6.381876, 21.338332], [0.687452, 1.111748, 0.390607], [2.101555, 3.442421, 1.039129], [0.682167, 5.823092, 1.598845], [2.097045, 8.215209, 2.408217], [0.729599, 2.102442, 3.0539], [2.096933, 4.433611, 3.599075], [0.665805, 6.78299, 4.175917], [2.098536, 2.455498, 5.339364], [2.08143, 7.273977, 15.718593], [0.688362, 1.250167, 15.222073], [2.082815, 3.509103, 14.550738], [0.688823, 5.823598, 13.761966], [2.080561, -0.1797, 13.133931], [0.688899, 2.158492, 12.575756], [2.081494, 4.443604, 11.825641], [0.690371, 6.753336, 11.155473], [2.082402, 0.755962, 10.59194], [0.687975, 3.066584, 9.902536], [2.081206, 5.345542, 9.147348], [0.691134, 7.684024, 8.613602], [2.085008, 1.683452, 7.975364], [0.683816, 3.992373, 7.179435], [2.074659, 6.231287, 6.4964], [0.681635, 0.22958, 6.053134], [3.474037, 4.973905, 16.366212], [4.865256, 0.799622, 17.538723], [3.474037, 3.097143, 18.183129], [4.867618, 5.422842, 18.68057], [3.474037, -0.664919, 19.340551], [4.865817, 1.663009, 20.146408], [3.474037, 4.043677, 20.777536], [4.868873, 6.381876, 21.338332], [3.474037, 1.130546, 0.42923], [4.846519, 3.442421, 1.039129], [3.474037, 5.881048, 1.614493], [4.851029, 8.215209, 2.408217], [3.474037, 2.118969, 3.010468], [4.851141, 4.433611, 3.599075], [3.474037, 6.737631, 4.198344], [4.849538, 2.455498, 5.339364], [4.866644, 7.273977, 15.718593], [3.474037, 1.249077, 15.219506], [4.865259, 3.509103, 14.550738], [3.474037, 5.822545, 13.763035], [4.867512, -0.1797, 13.133931], [3.474037, 2.159461, 12.577077], [4.86658, 4.443604, 11.825641], [3.474037, 6.747619, 11.15232], [4.865671, 0.755962, 10.59194], [3.474037, 3.06457, 9.899708], [4.866868, 5.345542, 9.147348], [3.474037, 7.677247, 8.612293], [4.863066, 1.683452, 7.975364], [3.474037, 3.9774, 7.15967], [4.873415, 6.231287, 6.4964], [3.474037, 0.207019, 6.042984], [6.252192, 4.966679, 16.352841], [7.652826, 0.79672, 17.537359], [6.264249, 3.09928, 18.168131], [7.652826, 5.465167, 18.630855], [6.253117, -0.659636, 19.346122], [7.652826, 1.657867, 20.123766], [6.26874, 4.046882, 20.738825], [7.652826, 6.361394, 21.31491], [6.260622, 1.111748, 0.390607], [7.652826, 3.423518, 0.981789], [6.265907, 5.823092, 1.598845], [7.652826, 8.194192, 2.357975], [6.218475, 2.102442, 3.0539], [7.652826, 4.427315, 3.565851], [6.282269, 6.78299, 4.175917], [7.652826, 2.52803, 5.363625], [7.652826, 7.268029, 15.723522], [6.259711, 1.250167, 15.222073], [7.652826, 3.507837, 14.549333], [6.259251, 5.823598, 13.761966], [7.652826, -0.178023, 13.139744], [6.259175, 2.158492, 12.575756], [7.652826, 4.443073, 11.83239], [6.257703, 6.753336, 11.155473], [7.652826, 0.756343, 10.591576], [6.260099, 3.066584, 9.902536], [7.652826, 5.362227, 9.173699], [6.25694, 7.684024, 8.613602], [7.652826, 1.688526, 7.978588], [6.264258, 3.992373, 7.179435], [7.652826, 6.242401, 6.508328], [6.266439, 0.22958, 6.053134]]}, "relaxed_by_dft_angstrom": {"symbols": ["Pt", "Pt", "Pt", "Pt", "Pt", "Pt", "Pt", "Pt", "Pt", "Pt", "Pt", "Pt", "Pt", "Pt", "Pt", "Pt", "Pt", "Pt", "Pt", "Pt", "Pt", "Pt", "Pt", "Pt", "Pt", "Pt", "Pt", "Pt", "Pt", "Pt", "Pt", "Pt", "Pt", "Pt", "Pt", "Pt", "Pt", "Pt", "Pt", "Pt", "Pt", "Pt", "Pt", "Pt", "Ta", "Pt", "Pt", "Pt", "Pt", "Pt", "Pt", "Pt", "Pt", "Pt", "Pt", "Pt", "Pt", "Pt", "Pt", "Pt", "Pt", "Pt", "Pt", "Pt", "Pt", "Pt", "Pt", "Pt", "Pt", "Pt", "Pt", "Pt", "Pt", "Pt", "Pt", "Pt", "Pt", "Pt", "Pt", "Pt", "Pt", "Pt", "Pt", "Pt", "Pt", "Pt", "Pt", "Pt", "Pt", "Pt", "Pt", "Pt", "Pt", "Pt", "Pt", "Pt"], "cell": [[8.357578, 0.0, 0.0], [0.0, 8.357578, 0.0], [0.0, -0.835758, 21.700238]], "positions": [[0.695315, 4.973483, 16.358881], [2.083239, 0.81354, 17.536809], [0.683154, 3.10145, 18.169961], [2.081375, 5.427415, 18.686048], [0.693418, -0.657563, 19.336371], [2.082072, 1.659531, 20.150485], [0.683608, 4.042772, 20.740352], [2.078404, 6.388864, 21.335355], [0.684215, 1.108359, 0.389109], [2.101551, 3.442213, 1.0439], [0.684942, 5.831583, 1.593788], [2.090302, 8.208591, 2.414404], [0.721836, 2.099483, 3.04535], [2.098305, 4.429616, 3.58932], [0.667377, 6.762244, 4.1834], [2.093917, 2.456523, 5.33598], [2.082508, 7.274528, 15.724268], [0.689157, 1.248205, 15.216533], [2.081845, 3.508685, 14.552246], [0.68938, 5.822555, 13.765101], [2.081729, -0.181308, 13.136412], [0.688939, 2.158504, 12.573458], [2.081302, 4.445344, 11.826692], [0.691045, 6.757216, 11.158002], [2.081936, 0.755546, 10.588833], [0.688446, 3.069417, 9.902927], [2.082195, 5.347065, 9.147755], [0.690326, 7.68438, 8.610035], [2.085088, 1.68453, 7.975999], [0.685033, 3.99511, 7.173292], [2.078013, 6.232757, 6.501048], [0.683473, 0.22581, 6.046057], [3.474037, 4.971791, 16.370366], [4.864835, 0.81354, 17.536809], [3.474037, 3.101739, 18.194356], [4.866699, 5.427415, 18.686048], [3.474037, -0.66023, 19.342262], [4.866002, 1.659531, 20.150485], [3.474037, 4.044691, 20.787096], [4.86967, 6.388864, 21.335355], [3.474037, 1.131906, 0.440657], [4.846523, 3.442213, 1.0439], [3.474037, 5.89366, 1.613447], [4.857771, 8.208591, 2.414404], [3.474037, 2.104444, 3.022902], [4.849769, 4.429616, 3.58932], [3.474037, 6.713881, 4.204675], [4.854157, 2.456523, 5.33598], [4.865566, 7.274528, 15.724268], [3.474037, 1.249439, 15.216533], [4.866229, 3.508685, 14.552246], [3.474037, 5.820517, 13.767707], [4.866345, -0.181308, 13.136412], [3.474037, 2.158123, 12.576237], [4.866772, 4.445344, 11.826692], [3.474037, 6.749135, 11.153205], [4.866138, 0.755546, 10.588833], [3.474037, 3.067769, 9.902192], [4.865879, 5.347065, 9.147755], [3.474037, 7.680517, 8.605417], [4.862986, 1.68453, 7.975999], [3.474037, 3.974707, 7.157455], [4.870061, 6.232757, 6.501048], [3.474037, 0.211013, 6.02744], [6.252759, 4.973483, 16.358881], [7.652826, 0.804806, 17.529946], [6.26492, 3.10145, 18.169961], [7.652826, 5.460839, 18.641308], [6.254656, -0.657563, 19.336371], [7.652826, 1.650573, 20.122108], [6.264465, 4.042772, 20.740352], [7.652826, 6.364198, 21.308714], [6.263859, 1.108359, 0.389109], [7.652826, 3.429165, 0.979458], [6.263132, 5.831583, 1.593788], [7.652826, 8.183694, 2.359812], [6.226238, 2.099483, 3.04535], [7.652826, 4.425913, 3.558984], [6.280697, 6.762244, 4.1834], [7.652826, 2.517654, 5.360555], [7.652826, 7.268452, 15.723152], [6.258916, 1.248205, 15.216533], [7.652826, 3.507765, 14.551604], [6.258694, 5.822555, 13.765101], [7.652826, -0.176843, 13.140146], [6.259135, 2.158504, 12.573458], [7.652826, 4.445653, 11.832358], [6.257029, 6.757216, 11.158002], [7.652826, 0.758223, 10.58684], [6.259628, 3.069417, 9.902927], [7.652826, 5.361374, 9.175496], [6.257748, 7.68438, 8.610035], [7.652826, 1.693194, 7.975434], [6.263041, 3.99511, 7.173292], [7.652826, 6.244787, 6.513536], [6.264601, 0.22581, 6.046057]]}}, {"cell": "clean Σ5(100) twist boundary", "k_mesh": [4, 4, 2], "energy_eV": -1253672.4821451278, "stress_GPa": [[2.4129, -0.0, 0.0], [-0.0, 2.4129, -0.0], [0.0, -0.0, -0.9947]], "total_site_moment_bohr_magnetons": 0.0, "start_made_by": "relaxation in the learned potential PET-OMat", "start_angstrom": {"symbols": ["Pt", "Pt", "Pt", "Pt", "Pt", "Pt", "Pt", "Pt", "Pt", "Pt", "Pt", "Pt", "Pt", "Pt", "Pt", "Pt", "Pt", "Pt", "Pt", "Pt", "Pt", "Pt", "Pt", "Pt", "Pt", "Pt", "Pt", "Pt", "Pt", "Pt", "Pt", "Pt", "Pt", "Pt", "Pt", "Pt", "Pt", "Pt", "Pt", "Pt", "Pt", "Pt", "Pt", "Pt", "Pt", "Pt", "Pt", "Pt", "Pt", "Pt", "Pt", "Pt", "Pt", "Pt", "Pt", "Pt", "Pt", "Pt", "Pt", "Pt", "Pt", "Pt", "Pt", "Pt", "Pt", "Pt", "Pt", "Pt", "Pt", "Pt", "Pt", "Pt", "Pt", "Pt", "Pt", "Pt", "Pt", "Pt", "Pt", "Pt", "Pt", "Pt", "Pt", "Pt", "Pt", "Pt", "Pt", "Pt", "Pt", "Pt", "Pt", "Pt", "Pt", "Pt", "Pt", "Pt", "Pt", "Pt", "Pt", "Pt"], "cell": [[8.357578, -2.785859, 0.0], [2.785859, 8.357578, 0.0], [0.0, 0.0, 20.254744]], "positions": [[8.416863, 2.806473, 16.38125], [2.733292, 2.79215, 16.38125], [2.79638, 5.529245, 16.38125], [5.575078, 2.799312, 16.063227], [8.353775, 0.069378, 16.38125], [9.761777, 4.234107, 18.28281], [4.224013, 4.184331, 18.28281], [6.926142, 1.414292, 18.28281], [1.388378, 1.364517, 18.28281], [1.396289, 4.192241, 18.35527], [8.360937, -2.772407, 0.010568], [8.36079, -0.001973, 0.010568], [8.345511, 2.799459, 0.010568], [2.804644, 2.799164, 0.010568], [2.789365, 5.600597, 0.010568], [1.388378, 1.364517, 1.993071], [9.753866, 1.406382, 1.92061], [9.761777, 4.234107, 1.993071], [4.224013, 4.184331, 1.993071], [6.926142, 1.414292, 1.993071], [2.733292, 2.79215, 3.894631], [2.79638, 5.529245, 3.894631], [8.360937, -2.772407, 4.212654], [8.353775, 0.069378, 3.894631], [8.416863, 2.806473, 3.894631], [3.107089, 6.461373, 14.022003], [8.043066, -0.862749, 14.022003], [7.484735, 3.117183, 14.022003], [9.753866, 1.406382, 14.340026], [3.66542, 2.481441, 14.022003], [7.842003, 1.109005, 12.120443], [1.693665, 2.280378, 12.120443], [9.45649, 3.318245, 12.120443], [3.308152, 4.489618, 12.120443], [8.360937, -2.772407, 12.047982], [9.753866, 1.406382, 10.13794], [3.612547, 2.529863, 10.13794], [3.058666, 6.4085, 10.13794], [8.091489, -0.809877, 10.13794], [7.537608, 3.06876, 10.13794], [3.308152, 4.489618, 8.155438], [5.575078, 2.799312, 8.227898], [7.842003, 1.109005, 8.155438], [1.693665, 2.280378, 8.155438], [9.45649, 3.318245, 8.155438], [8.043066, -0.862749, 6.253878], [7.484735, 3.117183, 6.253878], [9.753866, 1.406382, 5.935855], [3.66542, 2.481441, 6.253878], [3.107089, 6.461373, 6.253878], [2.845144, 0.020614, 16.38125], [8.305011, 5.578009, 16.38125], [5.582239, -0.042474, 16.38125], [8.360937, -2.772407, 16.063227], [5.567916, 5.641097, 16.38125], [4.190058, 1.448247, 18.28281], [7.009873, -1.387388, 18.28281], [4.140283, 6.986011, 18.28281], [6.960097, 4.150376, 18.28281], [4.182148, -1.379477, 18.35527], [5.575078, 2.799312, 0.010568], [5.57493, 5.569745, 0.010568], [2.773793, 0.0136, 0.010568], [8.376362, 5.585024, 0.010568], [5.575225, 0.028878, 0.010568], [6.960097, 4.150376, 1.993071], [4.182148, -1.379477, 1.92061], [4.190058, 1.448247, 1.993071], [7.009873, -1.387388, 1.993071], [4.140283, 6.986011, 1.993071], [8.305011, 5.578009, 3.894631], [5.582239, -0.042474, 3.894631], [5.575078, 2.799312, 4.212654], [5.567916, 5.641097, 3.894631], [2.845144, 0.020614, 3.894631], [5.892948, 0.889654, 14.022003], [5.257207, 4.708969, 14.022003], [1.913017, 0.331323, 14.022003], [4.182148, -1.379477, 14.340026], [9.237138, 5.2673, 14.022003], [5.056144, 6.680724, 12.120443], [7.265384, 5.066238, 12.120443], [3.884771, 0.532386, 12.120443], [6.094011, -1.0821, 12.120443], [5.575078, 2.799312, 12.047982], [4.182148, -1.379477, 10.13794], [9.184266, 5.315723, 10.13794], [5.844526, 0.836781, 10.13794], [5.305629, 4.761842, 10.13794], [1.965889, 0.282901, 10.13794], [6.094011, -1.0821, 8.155438], [8.360937, -2.772407, 8.227898], [5.056144, 6.680724, 8.155438], [7.265384, 5.066238, 8.155438], [3.884771, 0.532386, 8.155438], [5.257207, 4.708969, 6.253878], [1.913017, 0.331323, 6.253878], [4.182148, -1.379477, 5.935855], [9.237138, 5.2673, 6.253878], [5.892948, 0.889654, 6.253878]]}, "relaxed_by_dft_angstrom": {"symbols": ["Pt", "Pt", "Pt", "Pt", "Pt", "Pt", "Pt", "Pt", "Pt", "Pt", "Pt", "Pt", "Pt", "Pt", "Pt", "Pt", "Pt", "Pt", "Pt", "Pt", "Pt", "Pt", "Pt", "Pt", "Pt", "Pt", "Pt", "Pt", "Pt", "Pt", "Pt", "Pt", "Pt", "Pt", "Pt", "Pt", "Pt", "Pt", "Pt", "Pt", "Pt", "Pt", "Pt", "Pt", "Pt", "Pt", "Pt", "Pt", "Pt", "Pt", "Pt", "Pt", "Pt", "Pt", "Pt", "Pt", "Pt", "Pt", "Pt", "Pt", "Pt", "Pt", "Pt", "Pt", "Pt", "Pt", "Pt", "Pt", "Pt", "Pt", "Pt", "Pt", "Pt", "Pt", "Pt", "Pt", "Pt", "Pt", "Pt", "Pt", "Pt", "Pt", "Pt", "Pt", "Pt", "Pt", "Pt", "Pt", "Pt", "Pt", "Pt", "Pt", "Pt", "Pt", "Pt", "Pt", "Pt", "Pt", "Pt", "Pt"], "cell": [[8.357578, -2.785859, 0.0], [2.785859, 8.357578, 0.0], [0.0, 0.0, 20.254744]], "positions": [[8.420555, 2.809846, 16.383291], [2.7296, 2.788777, 16.383291], [2.799753, 5.525553, 16.383291], [5.575078, 2.799312, 16.02925], [8.350402, 0.07307, 16.383291], [9.752574, 4.247241, 18.284519], [4.237148, 4.193533, 18.284519], [6.913007, 1.40509, 18.284519], [1.397581, 1.351382, 18.284519], [1.396289, 4.192241, 18.360767], [8.360937, -2.772407, 0.010568], [8.372102, -0.00792, 0.010568], [8.339564, 2.788147, 0.010568], [2.810591, 2.810477, 0.010568], [2.778053, 5.606543, 0.010568], [1.397581, 1.351382, 1.991362], [9.753867, 1.406382, 1.915114], [9.752574, 4.247241, 1.991362], [4.237148, 4.193533, 1.991362], [6.913007, 1.40509, 1.991362], [2.7296, 2.788777, 3.892589], [2.799753, 5.525553, 3.892589], [8.360937, -2.772407, 4.246631], [8.350402, 0.07307, 3.892589], [8.420555, 2.809846, 3.892589], [3.112002, 6.462302, 14.019961], [8.038153, -0.863679, 14.019961], [7.483805, 3.122096, 14.019961], [9.753867, 1.406382, 14.374003], [3.66635, 2.476527, 14.019961], [7.84699, 1.093762, 12.118734], [1.708908, 2.285364, 12.118734], [9.441247, 3.313259, 12.118734], [3.303165, 4.504861, 12.118734], [8.360937, -2.772407, 12.042486], [9.753867, 1.406382, 10.13794], [3.614577, 2.542481, 10.13794], [3.046048, 6.41053, 10.13794], [8.104107, -0.811906, 10.13794], [7.535578, 3.056142, 10.13794], [3.303165, 4.504861, 8.157147], [5.575078, 2.799312, 8.233395], [7.84699, 1.093762, 8.157147], [1.708908, 2.285364, 8.157147], [9.441247, 3.313259, 8.157147], [8.038153, -0.863679, 6.255919], [7.483805, 3.122096, 6.255919], [9.753867, 1.406382, 5.901878], [3.66635, 2.476527, 6.255919], [3.112002, 6.462302, 6.255919], [2.848836, 0.023987, 16.383291], [8.301319, 5.574636, 16.383291], [5.585612, -0.046166, 16.383291], [8.360937, -2.772407, 16.02925], [5.564543, 5.644789, 16.383291], [4.180856, 1.461382, 18.284519], [7.023007, -1.378185, 18.284519], [4.127148, 6.976808, 18.284519], [6.969299, 4.137241, 18.284519], [4.182148, -1.379477, 18.360767], [5.575078, 2.799312, 0.010568], [5.586243, 5.563799, 0.010568], [2.767846, 0.002287, 0.010568], [8.382309, 5.596336, 0.010568], [5.563913, 0.034825, 0.010568], [6.969299, 4.137241, 1.991362], [4.182148, -1.379477, 1.915114], [4.180856, 1.461382, 1.991362], [7.023007, -1.378185, 1.991362], [4.127148, 6.976808, 1.991362], [8.301319, 5.574636, 3.892589], [5.585612, -0.046166, 3.892589], [5.575078, 2.799312, 4.246631], [5.564543, 5.644789, 3.892589], [2.848836, 0.023987, 3.892589], [5.897862, 0.890584, 14.019961], [5.252293, 4.70804, 14.019961], [1.912087, 0.336237, 14.019961], [4.182148, -1.379477, 14.374003], [9.238068, 5.262387, 14.019961], [5.06113, 6.665481, 12.118734], [7.280627, 5.071224, 12.118734], [3.869528, 0.5274, 12.118734], [6.089025, -1.066858, 12.118734], [5.575078, 2.799312, 12.042486], [4.182148, -1.379477, 10.13794], [9.186296, 5.328341, 10.13794], [5.831908, 0.838811, 10.13794], [5.318247, 4.759812, 10.13794], [1.963859, 0.270283, 10.13794], [6.089025, -1.066858, 8.157147], [8.360937, -2.772407, 8.233395], [5.06113, 6.665481, 8.157147], [7.280627, 5.071224, 8.157147], [3.869528, 0.5274, 8.157147], [5.252293, 4.70804, 6.255919], [1.912087, 0.336237, 6.255919], [4.182148, -1.379477, 5.901878], [9.238068, 5.262387, 6.255919], [5.897862, 0.890584, 6.255919]]}}, {"cell": "Σ5(100) twist boundary with one Ta", "site": "in place of one Pt, 0.0 Å from site 4, 12 neighbours at 2.73–2.74 Å and the next at 3.97", "energy_from_the_grain_eV": -0.214, "k_mesh": [4, 4, 2], "energy_eV": -1251083.936337349, "stress_GPa": [[2.0994, -0.0, -0.0], [-0.0, 2.0994, 0.0], [-0.0, 0.0, -1.3256]], "total_site_moment_bohr_magnetons": 0.0, "start_made_by": "relaxation in the learned potential PET-OMat", "start_angstrom": {"symbols": ["Pt", "Pt", "Pt", "Pt", "Pt", "Pt", "Pt", "Pt", "Pt", "Pt", "Ta", "Pt", "Pt", "Pt", "Pt", "Pt", "Pt", "Pt", "Pt", "Pt", "Pt", "Pt", "Pt", "Pt", "Pt", "Pt", "Pt", "Pt", "Pt", "Pt", "Pt", "Pt", "Pt", "Pt", "Pt", "Pt", "Pt", "Pt", "Pt", "Pt", "Pt", "Pt", "Pt", "Pt", "Pt", "Pt", "Pt", "Pt", "Pt", "Pt", "Pt", "Pt", "Pt", "Pt", "Pt", "Pt", "Pt", "Pt", "Pt", "Pt", "Pt", "Pt", "Pt", "Pt", "Pt", "Pt", "Pt", "Pt", "Pt", "Pt", "Pt", "Pt", "Pt", "Pt", "Pt", "Pt", "Pt", "Pt", "Pt", "Pt", "Pt", "Pt", "Pt", "Pt", "Pt", "Pt", "Pt", "Pt", "Pt", "Pt", "Pt", "Pt", "Pt", "Pt", "Pt", "Pt", "Pt", "Pt", "Pt", "Pt"], "cell": [[8.357578, -2.785859, 0.0], [2.785859, 8.357578, 0.0], [0.0, 0.0, 20.254744]], "positions": [[8.394261, 2.777801, 16.379303], [2.757328, 2.827759, 16.379303], [2.796719, 5.548451, 16.397835], [5.575795, 2.80278, 16.024441], [8.354871, 0.057109, 16.397835], [9.76161, 4.266414, 18.30628], [4.234593, 4.208167, 18.292506], [6.916996, 1.397393, 18.292506], [1.389978, 1.339145, 18.30628], [1.397006, 4.19571, 18.370312], [8.361654, -2.768938, 0.01531], [8.399615, -0.041049, 0.01531], [8.32844, 2.807697, 0.01531], [2.823149, 2.797864, 0.01531], [2.751974, 5.64661, 0.01531], [1.389978, 1.339145, 1.979085], [9.754584, 1.409851, 1.915053], [9.76161, 4.266414, 1.979085], [4.234593, 4.208167, 1.992859], [6.916996, 1.397393, 1.992859], [2.757328, 2.827759, 3.906062], [2.796719, 5.548451, 3.88753], [8.361654, -2.768938, 4.245131], [8.354871, 0.057109, 3.88753], [8.394261, 2.777801, 3.906062], [3.106278, 6.463856, 14.024449], [8.045311, -0.858296, 14.024449], [7.48317, 3.141408, 14.013931], [9.754584, 1.409851, 14.384296], [3.66842, 2.464152, 14.013931], [7.853316, 1.098812, 12.119824], [1.709926, 2.285075, 12.123387], [9.441663, 3.320485, 12.123387], [3.298273, 4.506749, 12.119824], [8.361654, -2.768938, 12.048246], [9.754584, 1.409851, 10.142682], [3.613499, 2.542979, 10.142682], [3.042939, 6.415229, 10.142682], [8.108651, -0.809667, 10.142682], [7.53809, 3.062581, 10.142682], [3.298273, 4.506749, 8.165541], [5.575795, 2.80278, 8.244142], [7.853316, 1.098812, 8.165541], [1.709926, 2.285075, 8.161978], [9.441663, 3.320485, 8.161978], [8.045311, -0.858296, 6.260916], [7.48317, 3.141408, 6.271433], [9.754584, 1.409851, 5.901068], [3.66842, 2.464152, 6.271433], [3.106278, 6.463856, 6.260916], [2.830123, 0.023704, 16.397835], [8.321466, 5.581855, 16.397835], [5.550816, -0.015686, 16.379303], [8.361654, -2.768938, 16.040234], [5.600774, 5.621247, 16.379303], [4.170408, 1.461579, 18.292506], [7.03943, -1.383036, 18.30628], [4.11216, 6.988596, 18.30628], [6.981182, 4.143982, 18.292506], [4.182865, -1.376009, 18.370312], [5.575795, 2.80278, 0.01531], [5.570878, 5.555427, 0.01531], [2.731965, -0.021041, 0.01531], [8.419624, 5.626601, 0.01531], [5.580712, 0.050134, 0.01531], [6.981182, 4.143982, 1.992859], [4.182865, -1.376009, 1.915053], [4.170408, 1.461579, 1.992859], [7.03943, -1.383036, 1.979085], [4.11216, 6.988596, 1.979085], [8.321466, 5.581855, 3.88753], [5.550816, -0.015686, 3.906062], [5.575795, 2.80278, 4.260924], [5.600774, 5.621247, 3.906062], [2.830123, 0.023704, 3.88753], [5.914423, 0.895405, 14.013931], [5.237167, 4.710156, 14.013931], [1.914719, 0.333265, 14.024449], [4.182865, -1.376009, 14.384296], [9.23687, 5.272297, 14.024449], [5.058089, 6.668648, 12.123387], [7.279763, 5.080302, 12.119824], [3.871826, 0.52526, 12.119824], [6.0935, -1.063089, 12.123387], [5.575795, 2.80278, 12.041223], [4.182865, -1.376009, 10.142682], [9.188243, 5.335635, 10.142682], [5.835596, 0.840484, 10.142682], [5.315993, 4.765076, 10.142682], [1.963346, 0.269925, 10.142682], [6.0935, -1.063089, 8.161978], [8.361654, -2.768938, 8.237119], [5.058089, 6.668648, 8.161978], [7.279763, 5.080302, 8.165541], [3.871826, 0.52526, 8.165541], [5.237167, 4.710156, 6.271433], [1.914719, 0.333265, 6.260916], [4.182865, -1.376009, 5.901068], [9.23687, 5.272297, 6.260916], [5.914423, 0.895405, 6.271433]]}, "relaxed_by_dft_angstrom": {"symbols": ["Pt", "Pt", "Pt", "Pt", "Pt", "Pt", "Pt", "Pt", "Pt", "Pt", "Ta", "Pt", "Pt", "Pt", "Pt", "Pt", "Pt", "Pt", "Pt", "Pt", "Pt", "Pt", "Pt", "Pt", "Pt", "Pt", "Pt", "Pt", "Pt", "Pt", "Pt", "Pt", "Pt", "Pt", "Pt", "Pt", "Pt", "Pt", "Pt", "Pt", "Pt", "Pt", "Pt", "Pt", "Pt", "Pt", "Pt", "Pt", "Pt", "Pt", "Pt", "Pt", "Pt", "Pt", "Pt", "Pt", "Pt", "Pt", "Pt", "Pt", "Pt", "Pt", "Pt", "Pt", "Pt", "Pt", "Pt", "Pt", "Pt", "Pt", "Pt", "Pt", "Pt", "Pt", "Pt", "Pt", "Pt", "Pt", "Pt", "Pt", "Pt", "Pt", "Pt", "Pt", "Pt", "Pt", "Pt", "Pt", "Pt", "Pt", "Pt", "Pt", "Pt", "Pt", "Pt", "Pt", "Pt", "Pt", "Pt", "Pt"], "cell": [[8.357578, -2.785859, 0.0], [2.785859, 8.357578, 0.0], [0.0, 0.0, 20.254744]], "positions": [[8.387551, 2.777956, 16.384428], [2.764038, 2.827604, 16.384428], [2.792208, 5.552246, 16.398786], [5.575795, 2.80278, 16.025293], [8.359381, 0.053314, 16.398786], [9.763401, 4.265131, 18.306254], [4.232002, 4.208574, 18.293247], [6.919587, 1.396986, 18.293247], [1.388189, 1.340429, 18.306254], [1.397006, 4.19571, 18.374286], [8.361654, -2.768938, 0.01531], [8.404805, -0.043187, 0.01531], [8.317151, 2.802863, 0.01531], [2.834439, 2.802697, 0.01531], [2.746784, 5.648747, 0.01531], [1.388189, 1.340429, 1.979111], [9.754584, 1.409851, 1.911079], [9.763401, 4.265131, 1.979111], [4.232002, 4.208574, 1.992118], [6.919587, 1.396986, 1.992118], [2.764038, 2.827604, 3.900936], [2.792208, 5.552246, 3.886579], [8.361654, -2.768938, 4.261387], [8.359381, 0.053314, 3.886579], [8.387551, 2.777956, 3.900936], [3.101922, 6.459144, 14.021606], [8.049667, -0.853583, 14.021606], [7.486214, 3.139896, 14.016098], [9.754584, 1.409851, 14.386002], [3.665376, 2.465665, 14.016098], [7.852591, 1.100792, 12.120043], [1.708981, 2.284594, 12.12232], [9.442608, 3.320966, 12.12232], [3.298999, 4.504768, 12.120043], [8.361654, -2.768938, 12.046772], [9.754584, 1.409851, 10.142682], [3.614374, 2.543303, 10.142682], [3.0446, 6.414491, 10.142682], [8.106989, -0.80893, 10.142682], [7.537216, 3.062257, 10.142682], [3.298999, 4.504768, 8.165322], [5.575795, 2.80278, 8.24127], [7.852591, 1.100792, 8.165322], [1.708981, 2.284594, 8.163045], [9.442608, 3.320966, 8.163045], [8.049667, -0.853583, 6.263759], [7.486214, 3.139896, 6.269267], [9.754584, 1.409851, 5.899363], [3.665376, 2.465665, 6.269267], [3.101922, 6.459144, 6.263759], [2.826328, 0.019193, 16.398786], [8.325261, 5.586367, 16.398786], [5.550971, -0.008976, 16.384428], [8.361654, -2.768938, 16.023978], [5.600619, 5.614537, 16.384428], [4.170001, 1.458988, 18.293247], [7.038146, -1.384826, 18.306254], [4.113444, 6.990386, 18.306254], [6.981589, 4.146573, 18.293247], [4.182865, -1.376009, 18.374286], [5.575795, 2.80278, 0.01531], [5.575711, 5.544136, 0.01531], [2.729828, -0.026231, 0.01531], [8.421762, 5.631791, 0.01531], [5.575878, 0.061424, 0.01531], [6.981589, 4.146573, 1.992118], [4.182865, -1.376009, 1.911079], [4.170001, 1.458988, 1.992118], [7.038146, -1.384826, 1.979111], [4.113444, 6.990386, 1.979111], [8.325261, 5.586367, 3.886579], [5.550971, -0.008976, 3.900936], [5.575795, 2.80278, 4.260072], [5.600619, 5.614537, 3.900936], [2.826328, 0.019193, 3.886579], [5.91291, 0.892361, 14.016098], [5.238679, 4.713199, 14.016098], [1.919431, 0.328908, 14.021606], [4.182865, -1.376009, 14.386002], [9.232158, 5.276653, 14.021606], [5.057609, 6.669594, 12.12232], [7.277783, 5.079576, 12.120043], [3.873807, 0.525984, 12.120043], [6.093981, -1.064034, 12.12232], [5.575795, 2.80278, 12.044095], [4.182865, -1.376009, 10.142682], [9.187505, 5.333975, 10.142682], [5.835272, 0.841359, 10.142682], [5.316318, 4.764201, 10.142682], [1.964084, 0.271586, 10.142682], [6.093981, -1.064034, 8.163045], [8.361654, -2.768938, 8.238593], [5.057609, 6.669594, 8.163045], [7.277783, 5.079576, 8.165322], [3.873807, 0.525984, 8.165322], [5.238679, 4.713199, 6.269267], [1.919431, 0.328908, 6.263759], [4.182865, -1.376009, 5.899363], [9.232158, 5.276653, 6.263759], [5.91291, 0.892361, 6.269267]]}}, {"cell": "Σ5(100) twist boundary with one Ta", "site": "in place of one Pt, 0.1 Å from site 1, with like sites only 2.56 Å apart, 10 neighbours at 2.52–2.84 Å and the next at 3.53", "energy_from_the_grain_eV": 0.336, "k_mesh": [4, 4, 2], "energy_eV": -1251083.387174552, "stress_GPa": [[2.1523, -0.0845, 0.0661], [-0.0845, 2.1037, 0.0169], [0.0661, 0.0169, -1.3172]], "total_site_moment_bohr_magnetons": 0.0, "start_made_by": "relaxation in the learned potential PET-OMat", "start_angstrom": {"symbols": ["Pt", "Pt", "Pt", "Pt", "Pt", "Pt", "Pt", "Pt", "Pt", "Pt", "Pt", "Pt", "Pt", "Pt", "Pt", "Pt", "Pt", "Pt", "Pt", "Pt", "Pt", "Pt", "Pt", "Pt", "Pt", "Pt", "Pt", "Pt", "Pt", "Pt", "Pt", "Pt", "Pt", "Pt", "Pt", "Pt", "Pt", "Pt", "Pt", "Pt", "Pt", "Pt", "Pt", "Pt", "Pt", "Pt", "Pt", "Pt", "Pt", "Pt", "Pt", "Pt", "Pt", "Pt", "Pt", "Pt", "Pt", "Pt", "Pt", "Pt", "Pt", "Pt", "Pt", "Pt", "Pt", "Pt", "Pt", "Pt", "Pt", "Pt", "Pt", "Pt", "Pt", "Pt", "Pt", "Pt", "Pt", "Pt", "Pt", "Pt", "Pt", "Pt", "Pt", "Pt", "Pt", "Pt", "Pt", "Pt", "Pt", "Pt", "Pt", "Pt", "Pt", "Pt", "Pt", "Pt", "Pt", "Pt", "Ta", "Pt"], "cell": [[8.357578, -2.785859, 0.0], [2.785859, 8.357578, 0.0], [0.0, 0.0, 20.254744]], "positions": [[8.426368, 2.814987, 16.387066], [2.732366, 2.798341, 16.391663], [2.804014, 5.53113, 16.389317], [5.580952, 2.803402, 16.037228], [8.355869, 0.076624, 16.389965], [9.756181, 4.254545, 18.291785], [4.246665, 4.20064, 18.287413], [6.920253, 1.408748, 18.28951], [1.39817, 1.359635, 18.287613], [1.402306, 4.204072, 18.365219], [8.361156, -2.761044, 0.017633], [8.379652, 0.004783, 0.010779], [8.345002, 2.798224, 0.018401], [2.82242, 2.822759, 0.006764], [2.791633, 5.616567, 0.012768], [1.40558, 1.368062, 1.987269], [9.769282, 1.414967, 1.913177], [9.763889, 4.254487, 1.988231], [4.250787, 4.193061, 1.994405], [6.921715, 1.412156, 1.996891], [2.743154, 2.784137, 3.897627], [2.823016, 5.521698, 3.893713], [8.331174, -2.750865, 4.257418], [8.374755, 0.098456, 3.894766], [8.448019, 2.824228, 3.890982], [3.106229, 6.468813, 14.027887], [8.038711, -0.866472, 14.029291], [7.483713, 3.130647, 14.026862], [9.749222, 1.405934, 14.379663], [3.671121, 2.471889, 14.036703], [7.847414, 1.095375, 12.121986], [1.70967, 2.26496, 12.137888], [9.43122, 3.317852, 12.118337], [3.269411, 4.503968, 12.14434], [8.36354, -2.774752, 12.044686], [9.747572, 1.395845, 10.145645], [3.611742, 2.546837, 10.154869], [3.03259, 6.412631, 10.133877], [8.098811, -0.813805, 10.137297], [7.527169, 3.060962, 10.140015], [3.293848, 4.523702, 8.140766], [5.572037, 2.800155, 8.240938], [7.831744, 1.087106, 8.158089], [1.698147, 2.294687, 8.165243], [9.434243, 3.349613, 8.121713], [7.988237, -0.878679, 6.234001], [7.500159, 3.112972, 6.25796], [9.775555, 1.455273, 5.910945], [3.659774, 2.478948, 6.270449], [3.072529, 6.546582, 6.232249], [2.854167, 0.030778, 16.389921], [8.306453, 5.580039, 16.389818], [5.59173, -0.041868, 16.386367], [8.36085, -2.771039, 16.038099], [5.568664, 5.651394, 16.38782], [4.18731, 1.466039, 18.284587], [7.023609, -1.371749, 18.291955], [4.130071, 6.984293, 18.288142], [6.976247, 4.140971, 18.289451], [4.183635, -1.374998, 18.365359], [5.579712, 2.797298, 0.009367], [5.594006, 5.568254, 0.016192], [2.762144, 0.0172, 0.002876], [8.382327, 5.604036, 0.018741], [5.56477, 0.037458, 0.015133], [6.975112, 4.141547, 1.998054], [4.175216, -1.364776, 1.915513], [4.187455, 1.460425, 1.995976], [7.026988, -1.366248, 1.99327], [4.135471, 6.988493, 1.99855], [8.355905, 5.559685, 3.932711], [5.593389, -0.059254, 3.891457], [5.602027, 2.783216, 4.257634], [5.582787, 5.642674, 3.886209], [2.846932, 0.022207, 3.900897], [5.907914, 0.894727, 14.023404], [5.246245, 4.714832, 14.029024], [1.916633, 0.331872, 14.028788], [4.185339, -1.378144, 14.381485], [9.236672, 5.265838, 14.023756], [5.053946, 6.667036, 12.122441], [7.273137, 5.078676, 12.12344], [3.891025, 0.525525, 12.13884], [6.097306, -1.068627, 12.120606], [5.56644, 2.827901, 12.064566], [4.182172, -1.384571, 10.140692], [9.180831, 5.323747, 10.147422], [5.832325, 0.852404, 10.158683], [5.279513, 4.763534, 10.157256], [1.982557, 0.270066, 10.155515], [6.074125, -1.114832, 8.131523], [8.346066, -2.757332, 8.225108], [5.047849, 6.663735, 8.15124], [7.272918, 5.059765, 8.14688], [3.866845, 0.525214, 8.176447], [5.263645, 4.671987, 6.245332], [1.907664, 0.369562, 6.263849], [4.197811, -1.468642, 5.912961], [9.208101, 5.288761, 6.306933], [5.847631, 0.852741, 6.264949]]}, "relaxed_by_dft_angstrom": {"symbols": ["Pt", "Pt", "Pt", "Pt", "Pt", "Pt", "Pt", "Pt", "Pt", "Pt", "Pt", "Pt", "Pt", "Pt", "Pt", "Pt", "Pt", "Pt", "Pt", "Pt", "Pt", "Pt", "Pt", "Pt", "Pt", "Pt", "Pt", "Pt", "Pt", "Pt", "Pt", "Pt", "Pt", "Pt", "Pt", "Pt", "Pt", "Pt", "Pt", "Pt", "Pt", "Pt", "Pt", "Pt", "Pt", "Pt", "Pt", "Pt", "Pt", "Pt", "Pt", "Pt", "Pt", "Pt", "Pt", "Pt", "Pt", "Pt", "Pt", "Pt", "Pt", "Pt", "Pt", "Pt", "Pt", "Pt", "Pt", "Pt", "Pt", "Pt", "Pt", "Pt", "Pt", "Pt", "Pt", "Pt", "Pt", "Pt", "Pt", "Pt", "Pt", "Pt", "Pt", "Pt", "Pt", "Pt", "Pt", "Pt", "Pt", "Pt", "Pt", "Pt", "Pt", "Pt", "Pt", "Pt", "Pt", "Pt", "Ta", "Pt"], "cell": [[8.357578, -2.785859, 0.0], [2.785859, 8.357578, 0.0], [0.0, 0.0, 20.254744]], "positions": [[8.424037, 2.813749, 16.387561], [2.732519, 2.798793, 16.388776], [2.799847, 5.532544, 16.39063], [5.580936, 2.805717, 16.040746], [8.354214, 0.075353, 16.388978], [9.755458, 4.251945, 18.291603], [4.242306, 4.199489, 18.288874], [6.922157, 1.40952, 18.290132], [1.395028, 1.365029, 18.287101], [1.404328, 4.204955, 18.365595], [8.362907, -2.760801, 0.014597], [8.377108, 0.006911, 0.01195], [8.345836, 2.797593, 0.017945], [2.819607, 2.821528, 0.010855], [2.792228, 5.61447, 0.015434], [1.403157, 1.368204, 1.989072], [9.767315, 1.411604, 1.919151], [9.769521, 4.247721, 1.984338], [4.251844, 4.191087, 1.996028], [6.919785, 1.417436, 2.000988], [2.741563, 2.784526, 3.900364], [2.833877, 5.522464, 3.891836], [8.350608, -2.748563, 4.229978], [8.362851, 0.097704, 3.901961], [8.443597, 2.821847, 3.895538], [3.104761, 6.469294, 14.031419], [8.046382, -0.861864, 14.025233], [7.484495, 3.130105, 14.027059], [9.751411, 1.408118, 14.374347], [3.672575, 2.475239, 14.034609], [7.844379, 1.09917, 12.11934], [1.708805, 2.268965, 12.137907], [9.43182, 3.321331, 12.119065], [3.273237, 4.505752, 12.146422], [8.36368, -2.772505, 12.045027], [9.74768, 1.401704, 10.149118], [3.613343, 2.544852, 10.162141], [3.029471, 6.415203, 10.138942], [8.095992, -0.814524, 10.135866], [7.529731, 3.065327, 10.129669], [3.288216, 4.515706, 8.150268], [5.567191, 2.8027, 8.244373], [7.833082, 1.087724, 8.157137], [1.6979, 2.287485, 8.174531], [9.438954, 3.351891, 8.106689], [7.998734, -0.878707, 6.236133], [7.488631, 3.102637, 6.26089], [9.782116, 1.441095, 5.9073], [3.651623, 2.479464, 6.273646], [3.068599, 6.542914, 6.234988], [2.849473, 0.030965, 16.39335], [8.303788, 5.578193, 16.389972], [5.588842, -0.03972, 16.388196], [8.360269, -2.770543, 16.040303], [5.565871, 5.651738, 16.388251], [4.186869, 1.465539, 18.284883], [7.021114, -1.373474, 18.289539], [4.13044, 6.986587, 18.289522], [6.97143, 4.141914, 18.288209], [4.183414, -1.374445, 18.364428], [5.577975, 2.796398, 0.009032], [5.594388, 5.568585, 0.012124], [2.765249, 0.01954, 0.000266], [8.383747, 5.601481, 0.016001], [5.56787, 0.037255, 0.015476], [6.97804, 4.144323, 1.995479], [4.180094, -1.366537, 1.911877], [4.18644, 1.459037, 1.998291], [7.027518, -1.365877, 1.992042], [4.145459, 6.986169, 1.994381], [8.381075, 5.560843, 3.925963], [5.581902, -0.060382, 3.892949], [5.597087, 2.778439, 4.260453], [5.601353, 5.632204, 3.887962], [2.844133, 0.015958, 3.902166], [5.908862, 0.894369, 14.024324], [5.251795, 4.714429, 14.030918], [1.918882, 0.331069, 14.031272], [4.188657, -1.375893, 14.382262], [9.23884, 5.270703, 14.025871], [5.0547, 6.670298, 12.12967], [7.27316, 5.078633, 12.12453], [3.89387, 0.524196, 12.142589], [6.099568, -1.073657, 12.122997], [5.571576, 2.828916, 12.062452], [4.185841, -1.384491, 10.141], [9.174937, 5.322432, 10.14277], [5.838214, 0.846265, 10.158253], [5.283078, 4.768246, 10.159971], [1.982126, 0.269276, 10.161662], [6.071652, -1.120891, 8.114165], [8.339347, -2.758905, 8.222441], [5.036581, 6.667874, 8.158855], [7.261838, 5.06253, 8.130818], [3.872583, 0.527621, 8.183639], [5.243163, 4.676283, 6.24932], [1.913893, 0.361419, 6.267035], [4.181487, -1.45773, 5.920946], [9.21007, 5.296419, 6.289863], [5.846475, 0.863191, 6.263656]]}}], "run_times": ["r²SCAN equation of state in the DFT code (1 atoms): 10 s on 16 vCPUs (Intel Xeon).", "vibrations with the learned potential PET-OMat (108 atoms): 93 s on 16 vCPUs (AMD EPYC).", "search for sites, and vibrations, with the learned potential PET-OMat, 4 runs (88 to 108 atoms): 114 to 170 s each on 16 vCPUs (AMD EPYC).", "r²SCAN relaxation, 12 runs (88 to 108 atoms): 51 to 536 s each on 16 vCPUs (AMD EPYC, Intel Xeon).", "search for the boundary's structure with the learned potential PET-OMat, 3 runs (88 to 100 atoms): 73 to 100 s each on 16 vCPUs (AMD EPYC).", "r²SCAN relaxation (100 atoms): 252 s on 60 vCPUs (AMD EPYC)."]}